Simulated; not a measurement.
{"material": "Hf in Cu at 600 K", "family": "solutes at the grain boundaries of a chip's metals", "design": {"metal": "Cu", "solute": "Hf", "kelvin": 600}, "subject": "A solute's segregation to high-angle grain boundaries of a metal", "method": "The DFT code: r²SCAN with PAW at 420 eV and Gaussian smearing of 0.2 eV, extrapolated to none, with spin where the host is Ni, and a starting spin on solutes that may keep one. One solute lies in a cube of 108 atoms, or at one of three high-angle boundaries in a periodic bicrystal of 88 to 100. The learned potential PET-OMat (or PET-MAD, for O and F in Ni) picks up to four sites at each, and DFT relaxes them. The boundaries' widths, the harmonic vibrations and the thermal expansion come from such a potential. White and Coghlan's isotherm combines the sites. Each energy is corrected, from DFT's stress, for the strain that the cell would release if the grain could swell or the boundary widen. The boundary's stiffness is the potential's.", "check_against_measurements": {"summary": "Fourteen pairs, eleven in Cu or Ni and one each in Al, Pt and Nb, were compared with tracer diffusion, Auger spectra, microanalysis and boundary energies (among them Divinski and co-workers' on Ag, Bi, Ge and Ni in Cu), whose methods can differ by 0.3 eV, and by 0.9 for Fe in Cu. The change between two solutes, which was tested only in Cu and Ni, was 0.28 eV off, against 0.46 for predicting no change (in Cu alone, 0.27 against 0.34), with 17 of 18 large changes in the right direction, and our values were on average 0.2 eV too strong, and up to 0.5, or 0.7 for Co in Nb, a metal that isn't offered because one of our boundaries in it is unsound. The measured values were about 0.6 of ours, so the error grows with the strength, and none stronger than −1.1 eV was checked outside Fe. In Fe, which isn't offered, ten pairs did worse than predicting no change (0.55 against 0.35). Six more pairs, whose measurements are probably only bounds, came out 0.2 to 0.7 eV stronger than those, and nothing checks a solute in Ag, the deepest site or the added volume. The clean boundaries' energies, which the reports print, failed a check against hot metals (0.92 J/m² in Cu, against 0.63).", "properties": {"free energy of segregation to the boundaries": {"bar": "missed, with an error in a change of 0.28 eV on the fourteen pairs that we picked after seeing the measurements and before calculating, which is just at the bar and beats the 0.46 of predicting no change, and of 0.47 eV, with 12 of 18 large changes in the right direction, under the rules as first written, where predicting no change gives 0.39", "least_change_taken_as_resolved": "0.55 eV"}}, "failed": {"a clean boundary's energy": "an error in a change of 0.60 in the logarithm, against a bar of 0.30 and 0.50 for predicting no change"}}, "limits": "Three ordered boundaries stand for a polycrystal's. The sites fill independently, so solutes neither attract nor repel one another, beyond their own images 7 to 10 Å away. Whether the solute would dissolve or precipitate isn't tested. A site is set aside if the boundary rebuilds around it and stays so without the solute. In the small cell one grain can slide about 1 Å towards a solute. Such sites are kept, and their number is rough. A solute with no preference comes out near −0.05 eV, since the sites that are counted can make several monolayers. A solute with spin starts from one state in each cell, and no lower one is sought. In test cells of non-magnetic metals, of which only Cu's had a grain boundary, other starts lowered none by more than 0.13 eV, except Co in Au (0.7 eV).", "values": [{"property": "volume that one dissolved atom adds", "value": 10.767, "unit": "Å³"}, {"property": "free energy of segregation to the boundaries", "value": -0.857, "unit": "eV"}, {"property": "segregation energy at the deepest site that was calculated", "value": -1.052, "unit": "eV"}], "free_energy_of_segregation_eV_by_kelvin": {"400": -0.91, "500": -0.883, "600": -0.857, "700": -0.833, "800": -0.812, "900": -0.796}, "report": "Cu is fcc here, with a = 3.577 Å and a bulk modulus of 163 GPa.\nIn the grain, Hf (in place of one Cu, 12 neighbours at 2.62 Å and the next at 3.57) changes the volume by +10.77 Å³, or +94% of one Cu atom's. The learned potential PET-OMat relaxed that cell, and r²SCAN relaxed it further.\nThe energy to move one Hf from the grain to each site, without vibrations, so that a negative one attracts it. The learned potential PET-OMat picked and first relaxed these sites, and r²SCAN in the DFT code relaxed them further wherever its forces asked for that. A site's number names a place in that clean boundary, and is the same for every solute in this metal. Its count can take in other sites that are nearly alike.\n  Σ5(210) tilt, clean 1.04 J/m² at 0 K:\n    -1.05 eV, counted as 14.0 sites/nm² (in place of one Cu, 0.5 Å from site 2, 15 neighbours at 2.58–3.04 Å and the next at 3.59)\n    -0.99 eV, counted as 7.0 sites/nm² (in place of one Cu, 0.0 Å from site 3, 12 neighbours at 2.69–2.77 Å and the next at 3.44)\n    Sites set aside, since the metal stayed rebuilt in the potential once the solute was gone: 1.\n  Σ9(221) tilt, clean 0.86 J/m² at 0 K:\n    -0.59 eV, counted as 5.2 sites/nm² (in place of one Cu, 0.5 Å from site 3, with like sites only 2.53 Å apart, 15 neighbours at 2.48–3.28 Å and the next at 3.55)\n    -0.58 eV, counted as 5.2 sites/nm² (in place of one Cu, 0.4 Å from site 4, with like sites only 2.53 Å apart, 15 neighbours at 2.49–3.28 Å and the next at 3.53)\n    -0.32 eV, counted as 5.2 sites/nm² (in place of one Cu, 0.4 Å from site 9, with like sites only 2.53 Å apart, 13 neighbours at 2.60–2.96 Å and the next at 3.32), with an unstable mode in the potential\n    Sites set aside, since the metal stayed rebuilt in the potential once the solute was gone: 1.\n  Σ5(100) twist, clean 0.87 J/m² at 0 K:\n    -0.85 eV, counted as 6.3 sites/nm² (in place of one Cu, 0.2 Å from site 4, 12 neighbours at 2.69–2.71 Å and the next at 3.44)\n    -0.77 eV, counted as 6.3 sites/nm² (in place of one Cu, 0.0 Å from site 2, 12 neighbours at 2.69–2.73 Å and the next at 3.44)\n    -0.23 eV, counted as 25.0 sites/nm² (in place of one Cu, 0.1 Å from site 3, with like sites only 2.49 Å apart, 12 neighbours at 2.59–2.70 Å and the next at 3.44)\n    Sites set aside, since the metal stayed rebuilt in the potential once the solute was gone: 1.\nTo the three boundaries together, at 600 K and a quarter of a monolayer, the free energy of segregation is -0.86 eV. It would be -0.94 without the vibrations and thermal expansion, which are the learned potential's, on the structures that it relaxed.", "cells": [{"cell": "clean grain", "dft_version": "0.2.0", "k_mesh": [6, 6, 6], "energy_eV": -716173.368090774, "stress_GPa": [[-0.0239, 0.0, -0.0], [0.0, -0.0239, -0.0], [-0.0, -0.0, -0.0239]], "total_site_moment_bohr_magnetons": 0.0, "start_made_by": "the ideal lattice", "start_angstrom": {"symbols": ["Cu", "Cu", "Cu", "Cu", "Cu", "Cu", "Cu", "Cu", "Cu", "Cu", "Cu", "Cu", "Cu", "Cu", "Cu", "Cu", "Cu", "Cu", "Cu", "Cu", "Cu", "Cu", "Cu", "Cu", "Cu", "Cu", "Cu", "Cu", "Cu", "Cu", "Cu", "Cu", "Cu", "Cu", "Cu", "Cu", "Cu", "Cu", "Cu", "Cu", "Cu", "Cu", "Cu", "Cu", "Cu", "Cu", "Cu", "Cu", "Cu", "Cu", "Cu", "Cu", "Cu", "Cu", "Cu", "Cu", "Cu", "Cu", "Cu", "Cu", "Cu", "Cu", "Cu", "Cu", "Cu", "Cu", "Cu", "Cu", "Cu", "Cu", "Cu", "Cu", "Cu", "Cu", "Cu", "Cu", "Cu", "Cu", "Cu", "Cu", "Cu", "Cu", "Cu", "Cu", "Cu", "Cu", "Cu", "Cu", "Cu", "Cu", "Cu", "Cu", "Cu", "Cu", "Cu", "Cu", "Cu", "Cu", "Cu", "Cu", "Cu", "Cu", "Cu", "Cu", "Cu", "Cu", "Cu", "Cu"], "cell": [[10.7304, 0.0, 0.0], [0.0, 10.7304, 0.0], [0.0, 0.0, 10.7304]], "positions": [[0.0, 0.0, 0.0], [0.0, 1.7884, 1.7884], [1.7884, 0.0, 1.7884], [1.7884, 1.7884, 0.0], [0.0, 0.0, 3.5768], [0.0, 1.7884, 5.3652], [1.7884, 0.0, 5.3652], [1.7884, 1.7884, 3.5768], [0.0, 0.0, 7.1536], [0.0, 1.7884, 8.942], [1.7884, 0.0, 8.942], [1.7884, 1.7884, 7.1536], [0.0, 3.5768, 0.0], [0.0, 5.3652, 1.7884], [1.7884, 3.5768, 1.7884], [1.7884, 5.3652, 0.0], [0.0, 3.5768, 3.5768], [0.0, 5.3652, 5.3652], [1.7884, 3.5768, 5.3652], [1.7884, 5.3652, 3.5768], [0.0, 3.5768, 7.1536], [0.0, 5.3652, 8.942], [1.7884, 3.5768, 8.942], [1.7884, 5.3652, 7.1536], [0.0, 7.1536, 0.0], [0.0, 8.942, 1.7884], [1.7884, 7.1536, 1.7884], [1.7884, 8.942, 0.0], [0.0, 7.1536, 3.5768], [0.0, 8.942, 5.3652], [1.7884, 7.1536, 5.3652], [1.7884, 8.942, 3.5768], [0.0, 7.1536, 7.1536], [0.0, 8.942, 8.942], [1.7884, 7.1536, 8.942], [1.7884, 8.942, 7.1536], [3.5768, 0.0, 0.0], [3.5768, 1.7884, 1.7884], [5.3652, 0.0, 1.7884], [5.3652, 1.7884, 0.0], [3.5768, 0.0, 3.5768], [3.5768, 1.7884, 5.3652], [5.3652, 0.0, 5.3652], [5.3652, 1.7884, 3.5768], [3.5768, 0.0, 7.1536], [3.5768, 1.7884, 8.942], [5.3652, 0.0, 8.942], [5.3652, 1.7884, 7.1536], [3.5768, 3.5768, 0.0], [3.5768, 5.3652, 1.7884], [5.3652, 3.5768, 1.7884], [5.3652, 5.3652, 0.0], [3.5768, 3.5768, 3.5768], [3.5768, 5.3652, 5.3652], [5.3652, 3.5768, 5.3652], [5.3652, 5.3652, 3.5768], [3.5768, 3.5768, 7.1536], [3.5768, 5.3652, 8.942], [5.3652, 3.5768, 8.942], [5.3652, 5.3652, 7.1536], [3.5768, 7.1536, 0.0], [3.5768, 8.942, 1.7884], [5.3652, 7.1536, 1.7884], [5.3652, 8.942, 0.0], [3.5768, 7.1536, 3.5768], [3.5768, 8.942, 5.3652], [5.3652, 7.1536, 5.3652], [5.3652, 8.942, 3.5768], [3.5768, 7.1536, 7.1536], [3.5768, 8.942, 8.942], [5.3652, 7.1536, 8.942], [5.3652, 8.942, 7.1536], [7.1536, 0.0, 0.0], [7.1536, 1.7884, 1.7884], [8.942, 0.0, 1.7884], [8.942, 1.7884, 0.0], [7.1536, 0.0, 3.5768], [7.1536, 1.7884, 5.3652], [8.942, 0.0, 5.3652], [8.942, 1.7884, 3.5768], [7.1536, 0.0, 7.1536], [7.1536, 1.7884, 8.942], [8.942, 0.0, 8.942], [8.942, 1.7884, 7.1536], [7.1536, 3.5768, 0.0], [7.1536, 5.3652, 1.7884], [8.942, 3.5768, 1.7884], [8.942, 5.3652, 0.0], [7.1536, 3.5768, 3.5768], [7.1536, 5.3652, 5.3652], [8.942, 3.5768, 5.3652], [8.942, 5.3652, 3.5768], [7.1536, 3.5768, 7.1536], [7.1536, 5.3652, 8.942], [8.942, 3.5768, 8.942], [8.942, 5.3652, 7.1536], [7.1536, 7.1536, 0.0], [7.1536, 8.942, 1.7884], [8.942, 7.1536, 1.7884], [8.942, 8.942, 0.0], [7.1536, 7.1536, 3.5768], [7.1536, 8.942, 5.3652], [8.942, 7.1536, 5.3652], [8.942, 8.942, 3.5768], [7.1536, 7.1536, 7.1536], [7.1536, 8.942, 8.942], [8.942, 7.1536, 8.942], [8.942, 8.942, 7.1536]]}, "relaxed_by_dft_angstrom": {"symbols": ["Cu", "Cu", "Cu", "Cu", "Cu", "Cu", "Cu", "Cu", "Cu", "Cu", "Cu", "Cu", "Cu", "Cu", "Cu", "Cu", "Cu", "Cu", "Cu", "Cu", "Cu", "Cu", "Cu", "Cu", "Cu", "Cu", "Cu", "Cu", "Cu", "Cu", "Cu", "Cu", "Cu", "Cu", "Cu", "Cu", "Cu", "Cu", "Cu", "Cu", "Cu", "Cu", "Cu", "Cu", "Cu", "Cu", "Cu", "Cu", "Cu", "Cu", "Cu", "Cu", "Cu", "Cu", "Cu", "Cu", "Cu", "Cu", "Cu", "Cu", "Cu", "Cu", "Cu", "Cu", "Cu", "Cu", "Cu", "Cu", "Cu", "Cu", "Cu", "Cu", "Cu", "Cu", "Cu", "Cu", "Cu", "Cu", "Cu", "Cu", "Cu", "Cu", "Cu", "Cu", "Cu", "Cu", "Cu", "Cu", "Cu", "Cu", "Cu", "Cu", "Cu", "Cu", "Cu", "Cu", "Cu", "Cu", "Cu", "Cu", "Cu", "Cu", "Cu", "Cu", "Cu", "Cu", "Cu", "Cu"], "cell": [[10.7304, 0.0, 0.0], [0.0, 10.7304, 0.0], [0.0, 0.0, 10.7304]], "positions": [[-0.0, -0.0, -0.0], [-0.0, 1.7884, 1.7884], [1.7884, -0.0, 1.7884], [1.7884, 1.7884, -0.0], [-0.0, -0.0, 3.5768], [-0.0, 1.7884, 5.3652], [1.7884, -0.0, 5.3652], [1.7884, 1.7884, 3.5768], [-0.0, -0.0, 7.1536], [-0.0, 1.7884, 8.942], [1.7884, -0.0, 8.942], [1.7884, 1.7884, 7.1536], [-0.0, 3.5768, -0.0], [-0.0, 5.3652, 1.7884], [1.7884, 3.5768, 1.7884], [1.7884, 5.3652, -0.0], [-0.0, 3.5768, 3.5768], [-0.0, 5.3652, 5.3652], [1.7884, 3.5768, 5.3652], [1.7884, 5.3652, 3.5768], [-0.0, 3.5768, 7.1536], [-0.0, 5.3652, 8.942], [1.7884, 3.5768, 8.942], [1.7884, 5.3652, 7.1536], [-0.0, 7.1536, -0.0], [-0.0, 8.942, 1.7884], [1.7884, 7.1536, 1.7884], [1.7884, 8.942, -0.0], [-0.0, 7.1536, 3.5768], [-0.0, 8.942, 5.3652], [1.7884, 7.1536, 5.3652], [1.7884, 8.942, 3.5768], [-0.0, 7.1536, 7.1536], [-0.0, 8.942, 8.942], [1.7884, 7.1536, 8.942], [1.7884, 8.942, 7.1536], [3.5768, -0.0, -0.0], [3.5768, 1.7884, 1.7884], [5.3652, -0.0, 1.7884], [5.3652, 1.7884, -0.0], [3.5768, -0.0, 3.5768], [3.5768, 1.7884, 5.3652], [5.3652, -0.0, 5.3652], [5.3652, 1.7884, 3.5768], [3.5768, -0.0, 7.1536], [3.5768, 1.7884, 8.942], [5.3652, -0.0, 8.942], [5.3652, 1.7884, 7.1536], [3.5768, 3.5768, -0.0], [3.5768, 5.3652, 1.7884], [5.3652, 3.5768, 1.7884], [5.3652, 5.3652, -0.0], [3.5768, 3.5768, 3.5768], [3.5768, 5.3652, 5.3652], [5.3652, 3.5768, 5.3652], [5.3652, 5.3652, 3.5768], [3.5768, 3.5768, 7.1536], [3.5768, 5.3652, 8.942], [5.3652, 3.5768, 8.942], [5.3652, 5.3652, 7.1536], [3.5768, 7.1536, -0.0], [3.5768, 8.942, 1.7884], [5.3652, 7.1536, 1.7884], [5.3652, 8.942, -0.0], [3.5768, 7.1536, 3.5768], [3.5768, 8.942, 5.3652], [5.3652, 7.1536, 5.3652], [5.3652, 8.942, 3.5768], [3.5768, 7.1536, 7.1536], [3.5768, 8.942, 8.942], [5.3652, 7.1536, 8.942], [5.3652, 8.942, 7.1536], [7.1536, -0.0, -0.0], [7.1536, 1.7884, 1.7884], [8.942, -0.0, 1.7884], [8.942, 1.7884, -0.0], [7.1536, -0.0, 3.5768], [7.1536, 1.7884, 5.3652], [8.942, -0.0, 5.3652], [8.942, 1.7884, 3.5768], [7.1536, -0.0, 7.1536], [7.1536, 1.7884, 8.942], [8.942, -0.0, 8.942], [8.942, 1.7884, 7.1536], [7.1536, 3.5768, -0.0], [7.1536, 5.3652, 1.7884], [8.942, 3.5768, 1.7884], [8.942, 5.3652, -0.0], [7.1536, 3.5768, 3.5768], [7.1536, 5.3652, 5.3652], [8.942, 3.5768, 5.3652], [8.942, 5.3652, 3.5768], [7.1536, 3.5768, 7.1536], [7.1536, 5.3652, 8.942], [8.942, 3.5768, 8.942], [8.942, 5.3652, 7.1536], [7.1536, 7.1536, -0.0], [7.1536, 8.942, 1.7884], [8.942, 7.1536, 1.7884], [8.942, 8.942, -0.0], [7.1536, 7.1536, 3.5768], [7.1536, 8.942, 5.3652], [8.942, 7.1536, 5.3652], [8.942, 8.942, 3.5768], [7.1536, 7.1536, 7.1536], [7.1536, 8.942, 8.942], [8.942, 7.1536, 8.942], [8.942, 8.942, 7.1536]]}}, {"cell": "grain with one Hf", "site": "in place of one Cu, 12 neighbours at 2.62 Å and the next at 3.57", "energy_from_the_grain_eV": 0.0, "k_mesh": [6, 6, 6], "energy_eV": -725274.8848354333, "stress_GPa": [[-1.4461, 0.0, -0.0], [0.0, -1.4461, -0.0], [-0.0, -0.0, -1.4461]], "total_site_moment_bohr_magnetons": 0.0, "start_made_by": "relaxation in the learned potential PET-OMat", "start_angstrom": {"symbols": ["Hf", "Cu", "Cu", "Cu", "Cu", "Cu", "Cu", "Cu", "Cu", "Cu", "Cu", "Cu", "Cu", "Cu", "Cu", "Cu", "Cu", "Cu", "Cu", "Cu", "Cu", "Cu", "Cu", "Cu", "Cu", "Cu", "Cu", "Cu", "Cu", "Cu", "Cu", "Cu", "Cu", "Cu", "Cu", "Cu", "Cu", "Cu", "Cu", "Cu", "Cu", "Cu", "Cu", "Cu", "Cu", "Cu", "Cu", "Cu", "Cu", "Cu", "Cu", "Cu", "Cu", "Cu", "Cu", "Cu", "Cu", "Cu", "Cu", "Cu", "Cu", "Cu", "Cu", "Cu", "Cu", "Cu", "Cu", "Cu", "Cu", "Cu", "Cu", "Cu", "Cu", "Cu", "Cu", "Cu", "Cu", "Cu", "Cu", "Cu", "Cu", "Cu", "Cu", "Cu", "Cu", "Cu", "Cu", "Cu", "Cu", "Cu", "Cu", "Cu", "Cu", "Cu", "Cu", "Cu", "Cu", "Cu", "Cu", "Cu", "Cu", "Cu", "Cu", "Cu", "Cu", "Cu", "Cu", "Cu"], "cell": [[10.7304, 0.0, 0.0], [0.0, 10.7304, 0.0], [0.0, 0.0, 10.7304]], "positions": [[0.001141, 0.002503, 0.005775], [0.001141, 1.849527, 1.852799], [1.848165, 0.002503, 1.852799], [1.848165, 1.849527, 0.005775], [0.001141, 0.002503, 3.574654], [0.001141, 1.79, 5.370975], [1.788639, 0.002503, 5.370975], [1.800888, 1.80225, 3.598874], [0.001141, 0.002503, 7.167296], [0.001141, 1.849527, 8.889151], [1.848165, 0.002503, 8.889151], [1.800888, 1.80225, 7.143076], [0.001141, 3.571382, 0.005775], [0.001141, 5.367703, 1.793273], [1.800888, 3.595602, 1.805522], [1.788639, 5.367703, 0.005775], [0.001141, 3.605774, 3.609046], [0.001141, 5.367703, 5.370975], [1.795915, 3.584849, 5.370975], [1.795915, 5.367703, 3.588121], [0.001141, 3.605774, 7.132904], [0.001141, 5.367703, 8.948678], [1.800888, 3.595602, 8.936428], [1.795915, 5.367703, 7.153829], [0.001141, 7.164024, 0.005775], [0.001141, 8.885879, 1.852799], [1.800888, 7.139804, 1.805522], [1.848165, 8.885879, 0.005775], [0.001141, 7.129632, 3.609046], [0.001141, 8.945406, 5.370975], [1.795915, 7.150557, 5.370975], [1.800888, 8.933156, 3.598874], [0.001141, 7.129632, 7.132904], [0.001141, 8.885879, 8.889151], [1.800888, 7.139804, 8.936428], [1.800888, 8.933156, 7.143076], [3.57002, 0.002503, 0.005775], [3.59424, 1.80225, 1.805522], [5.366341, 0.002503, 1.793273], [5.366341, 1.79, 0.005775], [3.604412, 0.002503, 3.609046], [3.583487, 1.797277, 5.370975], [5.366341, 0.002503, 5.370975], [5.366341, 1.797277, 3.588121], [3.604412, 0.002503, 7.132904], [3.59424, 1.80225, 8.936428], [5.366341, 0.002503, 8.948678], [5.366341, 1.797277, 7.153829], [3.604412, 3.605774, 0.005775], [3.583487, 5.367703, 1.800549], [5.366341, 3.584849, 1.800549], [5.366341, 5.367703, 0.005775], [3.583945, 3.585306, 3.588578], [3.582621, 5.367703, 5.370975], [5.366341, 3.583983, 5.370975], [5.366341, 5.367703, 3.587255], [3.583945, 3.585306, 7.153372], [3.583487, 5.367703, 8.941402], [5.366341, 3.584849, 8.941402], [5.366341, 5.367703, 7.154695], [3.604412, 7.129632, 0.005775], [3.59424, 8.933156, 1.805522], [5.366341, 7.150557, 1.800549], [5.366341, 8.945406, 0.005775], [3.583945, 7.1501, 3.588578], [3.583487, 8.93813, 5.370975], [5.366341, 7.151423, 5.370975], [5.366341, 8.93813, 3.588121], [3.583945, 7.1501, 7.153372], [3.59424, 8.933156, 8.936428], [5.366341, 7.150557, 8.941402], [5.366341, 8.93813, 7.153829], [7.162663, 0.002503, 0.005775], [7.138443, 1.80225, 1.805522], [8.884518, 0.002503, 1.852799], [8.884518, 1.849527, 0.005775], [7.12827, 0.002503, 3.609046], [7.149196, 1.797277, 5.370975], [8.944044, 0.002503, 5.370975], [8.931795, 1.80225, 3.598874], [7.12827, 0.002503, 7.132904], [7.138443, 1.80225, 8.936428], [8.884518, 0.002503, 8.889151], [8.931795, 1.80225, 7.143076], [7.12827, 3.605774, 0.005775], [7.149196, 5.367703, 1.800549], [8.931795, 3.595602, 1.805522], [8.944044, 5.367703, 0.005775], [7.148738, 3.585306, 3.588578], [7.150062, 5.367703, 5.370975], [8.936768, 3.584849, 5.370975], [8.936768, 5.367703, 3.588121], [7.148738, 3.585306, 7.153372], [7.149196, 5.367703, 8.941402], [8.931795, 3.595602, 8.936428], [8.936768, 5.367703, 7.153829], [7.12827, 7.129632, 0.005775], [7.138443, 8.933156, 1.805522], [8.931795, 7.139804, 1.805522], [8.884518, 8.885879, 0.005775], [7.148738, 7.1501, 3.588578], [7.149196, 8.93813, 5.370975], [8.936768, 7.150557, 5.370975], [8.931795, 8.933156, 3.598874], [7.148738, 7.1501, 7.153372], [7.138443, 8.933156, 8.936428], [8.931795, 7.139804, 8.936428], [8.931795, 8.933156, 7.143076]]}, "relaxed_by_dft_angstrom": {"symbols": ["Hf", "Cu", "Cu", "Cu", "Cu", "Cu", "Cu", "Cu", "Cu", "Cu", "Cu", "Cu", "Cu", "Cu", "Cu", "Cu", "Cu", "Cu", "Cu", "Cu", "Cu", "Cu", "Cu", "Cu", "Cu", "Cu", "Cu", "Cu", "Cu", "Cu", "Cu", "Cu", "Cu", "Cu", "Cu", "Cu", "Cu", "Cu", "Cu", "Cu", "Cu", "Cu", "Cu", "Cu", "Cu", "Cu", "Cu", "Cu", "Cu", "Cu", "Cu", "Cu", "Cu", "Cu", "Cu", "Cu", "Cu", "Cu", "Cu", "Cu", "Cu", "Cu", "Cu", "Cu", "Cu", "Cu", "Cu", "Cu", "Cu", "Cu", "Cu", "Cu", "Cu", "Cu", "Cu", "Cu", "Cu", "Cu", "Cu", "Cu", "Cu", "Cu", "Cu", "Cu", "Cu", "Cu", "Cu", "Cu", "Cu", "Cu", "Cu", "Cu", "Cu", "Cu", "Cu", "Cu", "Cu", "Cu", "Cu", "Cu", "Cu", "Cu", "Cu", "Cu", "Cu", "Cu", "Cu", "Cu"], "cell": [[10.7304, 0.0, 0.0], [0.0, 10.7304, 0.0], [0.0, 0.0, 10.7304]], "positions": [[0.001141, 0.002503, 0.005775], [0.001141, 1.856997, 1.860269], [1.855636, 0.002503, 1.860269], [1.855636, 1.856997, 0.005775], [0.001141, 0.002503, 3.573127], [0.001141, 1.789299, 5.370975], [1.787937, 0.002503, 5.370975], [1.802053, 1.803415, 3.600788], [0.001141, 0.002503, 7.168823], [0.001141, 1.856997, 8.881681], [1.855636, 0.002503, 8.881681], [1.802053, 1.803415, 7.141162], [0.001141, 3.569855, 0.005775], [0.001141, 5.367703, 1.792571], [1.802053, 3.597516, 1.806687], [1.787937, 5.367703, 0.005775], [0.001141, 3.607119, 3.610392], [0.001141, 5.367703, 5.370975], [1.796472, 3.585941, 5.370975], [1.796472, 5.367703, 3.589213], [0.001141, 3.607119, 7.131559], [0.001141, 5.367703, 8.949379], [1.802053, 3.597516, 8.935263], [1.796472, 5.367703, 7.152737], [0.001141, 7.165551, 0.005775], [0.001141, 8.878409, 1.860269], [1.802053, 7.13789, 1.806687], [1.855636, 8.878409, 0.005775], [0.001141, 7.128287, 3.610392], [0.001141, 8.946107, 5.370975], [1.796472, 7.149465, 5.370975], [1.802053, 8.931991, 3.600788], [0.001141, 7.128287, 7.131559], [0.001141, 8.878409, 8.881681], [1.802053, 7.13789, 8.935263], [1.802053, 8.931991, 7.141162], [3.568494, 0.002503, 0.005775], [3.596155, 1.803415, 1.806687], [5.366341, 0.002503, 1.792571], [5.366341, 1.789299, 0.005775], [3.605758, 0.002503, 3.610392], [3.584579, 1.797833, 5.370975], [5.366341, 0.002503, 5.370975], [5.366341, 1.797833, 3.589213], [3.605758, 0.002503, 7.131559], [3.596155, 1.803415, 8.935263], [5.366341, 0.002503, 8.949379], [5.366341, 1.797833, 7.152737], [3.605758, 3.607119, 0.005775], [3.584579, 5.367703, 1.801105], [5.366341, 3.585941, 1.801105], [5.366341, 5.367703, 0.005775], [3.584402, 3.585764, 3.589036], [3.583367, 5.367703, 5.370975], [5.366341, 3.584729, 5.370975], [5.366341, 5.367703, 3.588001], [3.584402, 3.585764, 7.152914], [3.584579, 5.367703, 8.940845], [5.366341, 3.585941, 8.940845], [5.366341, 5.367703, 7.153949], [3.605758, 7.128287, 0.005775], [3.596155, 8.931991, 1.806687], [5.366341, 7.149465, 1.801105], [5.366341, 8.946107, 0.005775], [3.584402, 7.149642, 3.589036], [3.584579, 8.937573, 5.370975], [5.366341, 7.150677, 5.370975], [5.366341, 8.937573, 3.589213], [3.584402, 7.149642, 7.152914], [3.596155, 8.931991, 8.935263], [5.366341, 7.149465, 8.940845], [5.366341, 8.937573, 7.152737], [7.164189, 0.002503, 0.005775], [7.136528, 1.803415, 1.806687], [8.877047, 0.002503, 1.860269], [8.877047, 1.856997, 0.005775], [7.126925, 0.002503, 3.610392], [7.148103, 1.797833, 5.370975], [8.944745, 0.002503, 5.370975], [8.930629, 1.803415, 3.600788], [7.126925, 0.002503, 7.131559], [7.136528, 1.803415, 8.935263], [8.877047, 0.002503, 8.881681], [8.930629, 1.803415, 7.141162], [7.126925, 3.607119, 0.005775], [7.148103, 5.367703, 1.801105], [8.930629, 3.597516, 1.806687], [8.944745, 5.367703, 0.005775], [7.148281, 3.585764, 3.589036], [7.149315, 5.367703, 5.370975], [8.936211, 3.585941, 5.370975], [8.936211, 5.367703, 3.589213], [7.148281, 3.585764, 7.152914], [7.148103, 5.367703, 8.940845], [8.930629, 3.597516, 8.935263], [8.936211, 5.367703, 7.152737], [7.126925, 7.128287, 0.005775], [7.136528, 8.931991, 1.806687], [8.930629, 7.13789, 1.806687], [8.877047, 8.878409, 0.005775], [7.148281, 7.149642, 3.589036], [7.148103, 8.937573, 5.370975], [8.936211, 7.149465, 5.370975], [8.930629, 8.931991, 3.600788], [7.148281, 7.149642, 7.152914], [7.136528, 8.931991, 8.935263], [8.930629, 7.13789, 8.935263], [8.930629, 8.931991, 7.141162]]}}, {"cell": "clean Σ5(210) tilt boundary", "dft_version": "0.2.0", "k_mesh": [5, 4, 2], "energy_eV": -583541.2245810655, "stress_GPa": [[1.6863, 0.0022, -0.0422], [0.0022, 2.2322, -0.0148], [-0.0422, -0.0148, 0.4077]], "total_site_moment_bohr_magnetons": 0.0, "start_made_by": "relaxation in the learned potential PET-OMat", "start_angstrom": {"symbols": ["Cu", "Cu", "Cu", "Cu", "Cu", "Cu", "Cu", "Cu", "Cu", "Cu", "Cu", "Cu", "Cu", "Cu", "Cu", "Cu", "Cu", "Cu", "Cu", "Cu", "Cu", "Cu", "Cu", "Cu", "Cu", "Cu", "Cu", "Cu", "Cu", "Cu", "Cu", "Cu", "Cu", "Cu", "Cu", "Cu", "Cu", "Cu", "Cu", "Cu", "Cu", "Cu", "Cu", "Cu", "Cu", "Cu", "Cu", "Cu", "Cu", "Cu", "Cu", "Cu", "Cu", "Cu", "Cu", "Cu", "Cu", "Cu", "Cu", "Cu", "Cu", "Cu", "Cu", "Cu", "Cu", "Cu", "Cu", "Cu", "Cu", "Cu", "Cu", "Cu", "Cu", "Cu", "Cu", "Cu", "Cu", "Cu", "Cu", "Cu", "Cu", "Cu", "Cu", "Cu", "Cu", "Cu", "Cu", "Cu"], "cell": [[7.1536, 0.0, 0.0], [0.0, 7.997968, -0.0], [1.758593, 0.866447, 18.300013]], "positions": [[3.562939, 0.94351, 14.136372], [5.345896, 2.512504, 15.267033], [3.558247, 4.099285, 15.811182], [3.557075, 1.659672, 16.693875], [5.344671, 3.305756, 17.542357], [7.162472, 0.019972, 0.011272], [1.796867, 1.599619, 0.7802], [3.584463, 3.245703, 1.628682], [3.583291, 0.806091, 2.511375], [1.795642, 2.392871, 3.055524], [1.790199, 7.960849, 4.186185], [5.35631, 2.478692, 12.999108], [3.5673, 4.066663, 12.468196], [3.568505, 1.630725, 11.571535], [5.35801, 3.269943, 10.727348], [1.781552, 0.850951, 9.980081], [3.570769, 2.452688, 9.161279], [5.359986, 4.054424, 8.342476], [1.783528, 1.635432, 7.595209], [3.573033, 3.27465, 6.751022], [3.574239, 0.838712, 5.854361], [1.785228, 2.426683, 5.32345], [5.351339, 4.942494, 14.136372], [7.134296, 6.511488, 15.267033], [5.346647, 8.098268, 15.811182], [5.345475, 5.658656, 16.693875], [7.133071, 7.30474, 17.542357], [1.797272, 4.018956, 0.011272], [3.585267, 5.598603, 0.7802], [5.372863, 7.244687, 1.628682], [5.371691, 4.805074, 2.511375], [3.584042, 6.391855, 3.055524], [3.578599, 3.961865, 4.186185], [7.14471, 6.477676, 12.999108], [5.3557, 8.065647, 12.468196], [5.356905, 5.629709, 11.571535], [7.14641, 7.268927, 10.727348], [3.569952, 4.849935, 9.980081], [5.359169, 6.451671, 9.161279], [7.148386, 8.053408, 8.342476], [3.571928, 5.634416, 7.595209], [5.361433, 7.273634, 6.751022], [5.362639, 4.837696, 5.854361], [3.573628, 6.425667, 5.32345], [7.139739, 0.94351, 14.136372], [1.769096, 2.512504, 15.267033], [7.135047, 4.099285, 15.811182], [7.133875, 1.659672, 16.693875], [1.767871, 3.305756, 17.542357], [3.585672, 0.019972, 0.011272], [5.373667, 1.599619, 0.7802], [7.161263, 3.245703, 1.628682], [7.160091, 0.806091, 2.511375], [5.372442, 2.392871, 3.055524], [5.366999, 7.960849, 4.186185], [1.77951, 2.478692, 12.999108], [7.1441, 4.066663, 12.468196], [7.145305, 1.630725, 11.571535], [1.78121, 3.269943, 10.727348], [5.358352, 0.850951, 9.980081], [7.147569, 2.452688, 9.161279], [1.783186, 4.054424, 8.342476], [5.360328, 1.635432, 7.595209], [7.149833, 3.27465, 6.751022], [7.151039, 0.838712, 5.854361], [5.362028, 2.426683, 5.32345], [1.774539, 4.942494, 14.136372], [3.557496, 6.511488, 15.267033], [1.769847, 8.098268, 15.811182], [1.768675, 5.658656, 16.693875], [3.556271, 7.30474, 17.542357], [5.374072, 4.018956, 0.011272], [7.162067, 5.598603, 0.7802], [1.796063, 7.244687, 1.628682], [1.794891, 4.805074, 2.511375], [7.160842, 6.391855, 3.055524], [7.155399, 3.961865, 4.186185], [3.56791, 6.477676, 12.999108], [1.7789, 8.065647, 12.468196], [1.780105, 5.629709, 11.571535], [3.56961, 7.268927, 10.727348], [7.146752, 4.849935, 9.980081], [1.782369, 6.451671, 9.161279], [3.571586, 8.053408, 8.342476], [7.148728, 5.634416, 7.595209], [1.784633, 7.273634, 6.751022], [1.785839, 4.837696, 5.854361], [7.150428, 6.425667, 5.32345]]}, "relaxed_by_dft_angstrom": {"symbols": ["Cu", "Cu", "Cu", "Cu", "Cu", "Cu", "Cu", "Cu", "Cu", "Cu", "Cu", "Cu", "Cu", "Cu", "Cu", "Cu", "Cu", "Cu", "Cu", "Cu", "Cu", "Cu", "Cu", "Cu", "Cu", "Cu", "Cu", "Cu", "Cu", "Cu", "Cu", "Cu", "Cu", "Cu", "Cu", "Cu", "Cu", "Cu", "Cu", "Cu", "Cu", "Cu", "Cu", "Cu", "Cu", "Cu", "Cu", "Cu", "Cu", "Cu", "Cu", "Cu", "Cu", "Cu", "Cu", "Cu", "Cu", "Cu", "Cu", "Cu", "Cu", "Cu", "Cu", "Cu", "Cu", "Cu", "Cu", "Cu", "Cu", "Cu", "Cu", "Cu", "Cu", "Cu", "Cu", "Cu", "Cu", "Cu", "Cu", "Cu", "Cu", "Cu", "Cu", "Cu", "Cu", "Cu", "Cu", "Cu"], "cell": [[7.1536, 0.0, 0.0], [0.0, 7.997968, 0.0], [1.758593, 0.866447, 18.300013]], "positions": [[3.562939, 0.94351, 14.136372], [5.345896, 2.512504, 15.267033], [3.558247, 4.099284, 15.811182], [3.557075, 1.659672, 16.693875], [5.344671, 3.305756, 17.542357], [7.162473, 0.019972, 0.011272], [1.796867, 1.599619, 0.7802], [3.584463, 3.245703, 1.628682], [3.583291, 0.806091, 2.511375], [1.795642, 2.392871, 3.055524], [1.790199, 7.960849, 4.186185], [5.35631, 2.478692, 12.999108], [3.5673, 4.066663, 12.468196], [3.568505, 1.630725, 11.571535], [5.35801, 3.269943, 10.727348], [1.781552, 0.850951, 9.980081], [3.570769, 2.452687, 9.161279], [5.359986, 4.054424, 8.342476], [1.783528, 1.635432, 7.595209], [3.573033, 3.27465, 6.751022], [3.574239, 0.838712, 5.854361], [1.785228, 2.426683, 5.32345], [5.351339, 4.942494, 14.136372], [7.134296, 6.511488, 15.267033], [5.346647, 8.098268, 15.811182], [5.345475, 5.658656, 16.693875], [7.133071, 7.30474, 17.542357], [1.797273, 4.018956, 0.011272], [3.585267, 5.598603, 0.7802], [5.372863, 7.244687, 1.628682], [5.371691, 4.805075, 2.511375], [3.584042, 6.391855, 3.055524], [3.578599, 3.961865, 4.186185], [7.14471, 6.477676, 12.999108], [5.3557, 8.065647, 12.468196], [5.356905, 5.629709, 11.571535], [7.14641, 7.268927, 10.727348], [3.569952, 4.849935, 9.980081], [5.359169, 6.451672, 9.161279], [7.148386, 8.053408, 8.342476], [3.571928, 5.634416, 7.595209], [5.361433, 7.273634, 6.751022], [5.362639, 4.837696, 5.854361], [3.573628, 6.425667, 5.32345], [7.139739, 0.94351, 14.136372], [1.769096, 2.512504, 15.267033], [7.135047, 4.099284, 15.811182], [7.133875, 1.659672, 16.693875], [1.767871, 3.305756, 17.542357], [3.585673, 0.019972, 0.011272], [5.373667, 1.599619, 0.7802], [7.161263, 3.245703, 1.628682], [7.160091, 0.806091, 2.511375], [5.372442, 2.392871, 3.055524], [5.366999, 7.960849, 4.186185], [1.77951, 2.478692, 12.999108], [7.1441, 4.066663, 12.468196], [7.145305, 1.630725, 11.571535], [1.78121, 3.269943, 10.727348], [5.358352, 0.850951, 9.980081], [7.147569, 2.452687, 9.161279], [1.783186, 4.054424, 8.342476], [5.360328, 1.635432, 7.595209], [7.149833, 3.27465, 6.751022], [7.151039, 0.838712, 5.854361], [5.362028, 2.426683, 5.32345], [1.774539, 4.942494, 14.136372], [3.557496, 6.511488, 15.267033], [1.769847, 8.098268, 15.811182], [1.768675, 5.658656, 16.693875], [3.556271, 7.30474, 17.542357], [5.374073, 4.018956, 0.011272], [7.162067, 5.598603, 0.7802], [1.796063, 7.244687, 1.628682], [1.794891, 4.805075, 2.511375], [7.160842, 6.391855, 3.055524], [7.155399, 3.961865, 4.186185], [3.56791, 6.477676, 12.999108], [1.7789, 8.065647, 12.468196], [1.780105, 5.629709, 11.571535], [3.56961, 7.268927, 10.727348], [7.146752, 4.849935, 9.980081], [1.782369, 6.451672, 9.161279], [3.571586, 8.053408, 8.342476], [7.148728, 5.634416, 7.595209], [1.784633, 7.273634, 6.751022], [1.785839, 4.837696, 5.854361], [7.150428, 6.425667, 5.32345]]}}, {"cell": "Σ5(210) tilt boundary with one Hf", "site": "in place of one Cu, 0.5 Å from site 2, 15 neighbours at 2.58–3.04 Å and the next at 3.59", "energy_from_the_grain_eV": -1.052, "k_mesh": [5, 4, 2], "energy_eV": -592643.8342978188, "stress_GPa": [[0.4429, -0.002, -0.0983], [-0.002, 0.438, -0.6546], [-0.0983, -0.6546, -0.2123]], "total_site_moment_bohr_magnetons": 0.0, "start_made_by": "relaxation in the learned potential PET-OMat", "start_angstrom": {"symbols": ["Cu", "Cu", "Cu", "Cu", "Cu", "Cu", "Cu", "Cu", "Cu", "Cu", "Cu", "Cu", "Cu", "Cu", "Cu", "Cu", "Cu", "Cu", "Cu", "Cu", "Cu", "Cu", "Cu", "Cu", "Cu", "Cu", "Cu", "Cu", "Cu", "Cu", "Cu", "Cu", "Cu", "Cu", "Cu", "Cu", "Cu", "Cu", "Cu", "Cu", "Cu", "Cu", "Cu", "Cu", "Cu", "Cu", "Cu", "Cu", "Cu", "Cu", "Cu", "Cu", "Cu", "Cu", "Cu", "Cu", "Cu", "Cu", "Cu", "Cu", "Cu", "Cu", "Cu", "Cu", "Cu", "Cu", "Cu", "Cu", "Cu", "Cu", "Cu", "Cu", "Cu", "Cu", "Cu", "Cu", "Cu", "Cu", "Cu", "Cu", "Cu", "Cu", "Cu", "Cu", "Cu", "Cu", "Hf", "Cu"], "cell": [[7.1536, 0.0, 0.0], [0.0, 7.997968, 0.0], [1.758593, 0.866447, 18.300013]], "positions": [[3.566056, 0.946807, 14.136418], [5.347723, 2.353173, 15.271589], [3.558009, 3.937899, 15.775144], [3.556898, 1.483899, 16.691912], [5.341659, 3.121063, 17.529308], [7.164381, -0.178224, 0.012321], [1.795437, 1.389302, 0.776382], [3.575545, 3.027121, 1.58379], [3.563929, 0.581562, 2.478913], [1.793738, 2.167756, 3.060765], [1.789271, 7.848243, 4.212443], [5.356676, 2.613822, 13.015184], [3.56527, 4.200522, 12.457551], [3.570536, 1.778964, 11.58906], [5.358161, 3.431309, 10.734855], [1.782159, 1.024344, 10.017042], [3.569362, 2.646266, 9.179013], [5.360588, 4.253266, 8.329285], [1.783519, 1.85019, 7.643189], [3.58001, 3.464442, 6.726062], [3.58249, 1.054941, 5.947317], [1.785978, 2.5015, 5.326904], [5.352207, 4.94405, 14.146508], [7.13379, 6.356127, 15.305721], [5.344909, 7.937959, 15.786293], [5.344637, 5.49504, 16.71807], [7.132283, 7.129851, 17.577538], [1.796221, 3.831897, -0.003765], [3.580716, 5.416731, 0.827737], [5.371249, 7.034686, 1.68436], [5.370311, 4.605765, 2.452906], [3.568692, 6.133534, 3.188018], [3.642899, 3.69911, 4.06723], [7.146918, 6.6009, 13.046726], [5.355447, 8.193856, 12.469653], [5.357298, 5.766751, 11.609066], [7.156049, 7.416142, 10.776659], [3.566939, 5.017803, 9.982587], [5.359362, 6.613409, 9.237774], [7.175673, 8.238394, 8.415489], [3.576005, 5.817931, 7.583748], [5.363282, 7.51185, 6.940652], [5.361049, 4.95426, 5.684505], [3.764015, 6.774163, 5.388164], [7.136243, 0.946737, 14.136322], [1.768745, 2.351408, 15.272374], [7.13569, 3.939564, 15.780561], [7.133773, 1.478829, 16.689691], [1.769311, 3.121612, 17.529417], [3.581987, -0.178026, 0.013331], [5.372611, 1.38467, 0.758897], [7.167096, 3.026783, 1.584087], [7.176357, 0.581703, 2.478359], [5.370505, 2.193193, 3.00657], [5.368133, 8.057084, 4.136701], [1.779968, 2.612099, 13.016457], [7.146356, 4.200106, 12.455879], [7.144005, 1.779032, 11.588622], [1.781431, 3.433558, 10.736232], [5.358864, 1.012697, 10.010502], [7.149937, 2.646564, 9.178552], [1.784429, 4.260068, 8.299029], [5.36147, 1.846792, 7.657187], [7.144862, 3.465531, 6.724659], [7.142693, 1.052867, 5.946382], [5.363883, 2.497565, 5.31744], [1.773135, 4.94581, 14.143574], [3.558502, 6.353519, 15.302992], [1.771345, 7.937325, 15.782656], [1.768776, 5.495651, 16.716821], [3.55523, 7.129441, 17.573722], [5.373244, 3.83102, -0.004867], [7.163794, 5.416506, 0.827261], [1.79456, 7.02087, 1.676542], [1.793507, 4.574406, 2.507674], [7.172784, 6.133527, 3.18709], [7.09104, 3.699799, 4.068017], [3.565726, 6.600997, 13.044667], [1.778728, 8.198805, 12.479383], [1.779943, 5.772639, 11.594776], [3.56002, 7.416472, 10.775547], [7.150606, 5.017769, 9.982202], [1.782875, 6.616238, 9.185484], [3.545996, 8.238635, 8.414129], [7.146263, 5.817446, 7.584515], [1.78544, 7.481829, 6.779097], [1.790358, 5.127143, 5.395002], [6.964642, 6.769001, 5.388086]]}, "relaxed_by_dft_angstrom": {"symbols": ["Cu", "Cu", "Cu", "Cu", "Cu", "Cu", "Cu", "Cu", "Cu", "Cu", "Cu", "Cu", "Cu", "Cu", "Cu", "Cu", "Cu", "Cu", "Cu", "Cu", "Cu", "Cu", "Cu", "Cu", "Cu", "Cu", "Cu", "Cu", "Cu", "Cu", "Cu", "Cu", "Cu", "Cu", "Cu", "Cu", "Cu", "Cu", "Cu", "Cu", "Cu", "Cu", "Cu", "Cu", "Cu", "Cu", "Cu", "Cu", "Cu", "Cu", "Cu", "Cu", "Cu", "Cu", "Cu", "Cu", "Cu", "Cu", "Cu", "Cu", "Cu", "Cu", "Cu", "Cu", "Cu", "Cu", "Cu", "Cu", "Cu", "Cu", "Cu", "Cu", "Cu", "Cu", "Cu", "Cu", "Cu", "Cu", "Cu", "Cu", "Cu", "Cu", "Cu", "Cu", "Cu", "Cu", "Hf", "Cu"], "cell": [[7.1536, 0.0, 0.0], [0.0, 7.997968, 0.0], [1.758593, 0.866447, 18.300013]], "positions": [[3.566367, 0.937151, 14.135361], [5.348987, 2.35226, 15.266057], [3.557574, 3.936837, 15.78356], [3.557047, 1.486677, 16.687178], [5.342132, 3.12094, 17.526607], [7.166183, -0.176152, 0.010378], [1.795245, 1.396917, 0.772861], [3.576948, 3.030355, 1.583007], [3.561572, 0.588442, 2.460169], [1.792523, 2.178031, 3.058854], [1.788839, 7.858317, 4.20861], [5.356489, 2.609649, 13.013358], [3.565135, 4.194028, 12.446002], [3.571322, 1.776844, 11.589768], [5.357704, 3.427027, 10.730335], [1.781752, 1.028326, 10.023783], [3.568596, 2.646892, 9.177207], [5.360809, 4.254824, 8.327057], [1.783181, 1.852795, 7.64652], [3.577848, 3.457534, 6.733727], [3.59159, 1.056612, 5.966524], [1.784661, 2.478766, 5.324264], [5.353165, 4.937945, 14.141458], [7.134493, 6.357101, 15.304639], [5.345009, 7.936053, 15.799719], [5.343817, 5.494886, 16.713217], [7.133068, 7.128615, 17.578968], [1.796964, 3.834852, -0.008461], [3.579182, 5.419312, 0.826543], [5.370649, 7.03665, 1.679652], [5.36992, 4.611373, 2.442879], [3.56617, 6.141637, 3.188905], [3.650479, 3.696121, 4.060206], [7.145927, 6.593724, 13.049155], [5.355642, 8.18926, 12.461061], [5.359273, 5.762121, 11.611939], [7.156809, 7.413149, 10.779067], [3.567853, 5.017347, 9.986657], [5.359993, 6.612521, 9.242753], [7.177622, 8.237217, 8.421358], [3.574984, 5.821852, 7.588794], [5.363042, 7.507505, 6.949499], [5.35747, 4.954537, 5.726018], [3.771526, 6.784707, 5.388622], [7.135448, 0.940509, 14.132478], [1.766986, 2.350664, 15.268643], [7.135416, 3.939575, 15.795739], [7.133598, 1.478259, 16.686548], [1.769446, 3.121553, 17.527504], [3.579948, -0.176069, 0.008282], [5.372422, 1.387852, 0.756329], [7.165704, 3.031552, 1.582233], [7.179023, 0.58832, 2.460885], [5.371048, 2.195014, 3.004852], [5.367492, 8.052689, 4.121165], [1.781592, 2.605029, 13.016425], [7.147626, 4.193516, 12.446893], [7.144112, 1.777985, 11.58943], [1.782521, 3.432211, 10.738692], [5.359928, 1.012087, 10.0112], [7.151017, 2.64846, 9.177081], [1.784704, 4.265047, 8.30923], [5.361784, 1.843078, 7.660671], [7.146078, 3.459857, 6.732153], [7.133352, 1.051494, 5.964681], [5.364542, 2.497476, 5.316885], [1.772459, 4.940268, 14.140703], [3.557919, 6.355186, 15.296996], [1.771052, 7.936145, 15.800839], [1.769809, 5.493629, 16.713881], [3.554988, 7.128249, 17.570776], [5.372423, 3.834193, -0.005961], [7.16502, 5.41933, 0.825892], [1.795304, 7.024324, 1.673593], [1.79322, 4.581114, 2.493868], [7.175948, 6.143214, 3.185853], [7.081463, 3.701761, 4.061492], [3.568644, 6.591608, 13.041739], [1.779316, 8.192123, 12.47485], [1.779022, 5.774187, 11.597252], [3.560489, 7.414108, 10.775518], [7.150748, 5.016767, 9.985838], [1.783429, 6.618482, 9.18792], [3.543679, 8.237879, 8.418668], [7.147725, 5.821599, 7.589132], [1.784631, 7.492491, 6.777349], [1.791555, 5.124174, 5.396039], [6.954015, 6.775116, 5.387641]]}}, {"cell": "Σ5(210) tilt boundary with one Hf", "site": "in place of one Cu, 0.0 Å from site 3, 12 neighbours at 2.69–2.77 Å and the next at 3.44", "energy_from_the_grain_eV": -0.987, "k_mesh": [5, 4, 2], "energy_eV": -592643.713263352, "stress_GPa": [[0.5238, 0.0015, -0.0808], [0.0015, 1.2102, 0.055], [-0.0808, 0.055, -1.4736]], "total_site_moment_bohr_magnetons": 0.0, "start_made_by": "relaxation in the learned potential PET-OMat", "start_angstrom": {"symbols": ["Cu", "Cu", "Cu", "Cu", "Cu", "Cu", "Cu", "Cu", "Cu", "Cu", "Cu", "Cu", "Cu", "Cu", "Cu", "Cu", "Cu", "Cu", "Cu", "Cu", "Cu", "Cu", "Cu", "Cu", "Cu", "Cu", "Cu", "Cu", "Cu", "Cu", "Cu", "Cu", "Cu", "Cu", "Cu", "Cu", "Cu", "Cu", "Cu", "Cu", "Cu", "Cu", "Cu", "Cu", "Cu", "Cu", "Cu", "Cu", "Cu", "Cu", "Cu", "Cu", "Cu", "Cu", "Cu", "Cu", "Cu", "Cu", "Cu", "Cu", "Cu", "Cu", "Cu", "Cu", "Cu", "Cu", "Cu", "Cu", "Cu", "Cu", "Cu", "Cu", "Cu", "Cu", "Cu", "Cu", "Hf", "Cu", "Cu", "Cu", "Cu", "Cu", "Cu", "Cu", "Cu", "Cu", "Cu", "Cu"], "cell": [[7.1536, 0.0, 0.0], [0.0, 7.997968, 0.0], [1.758593, 0.866447, 18.300013]], "positions": [[3.565423, 0.939614, 14.140797], [5.346416, 2.497739, 15.263428], [3.557108, 4.089928, 15.772127], [3.551115, 1.659557, 16.682515], [5.344201, 3.303489, 17.510315], [7.162232, 0.034223, 0.016711], [1.793751, 1.606438, 0.761916], [3.58336, 3.253646, 1.549419], [3.58197, 0.768096, 2.445472], [1.879722, 2.393915, 3.041988], [1.816848, 7.981758, 4.189984], [5.35531, 2.472651, 13.008897], [3.56794, 4.06203, 12.490381], [3.569726, 1.62145, 11.59514], [5.358129, 3.268648, 10.759889], [1.778859, 0.850079, 10.011023], [3.571442, 2.446886, 9.209454], [5.361718, 4.054282, 8.40621], [1.781436, 1.636268, 7.631455], [3.573954, 3.274554, 6.84456], [3.575415, 0.789342, 5.931917], [1.874579, 2.414093, 5.355238], [5.351913, 4.945727, 14.13243], [7.133781, 6.510854, 15.264022], [5.345583, 8.092507, 15.808411], [5.345092, 5.656017, 16.668821], [7.146238, 7.316969, 17.527409], [1.796222, 4.019312, -0.04945], [3.58431, 5.630594, 0.723985], [5.380888, 7.260544, 1.614292], [5.335725, 4.822256, 2.393895], [3.583673, 6.393295, 3.047711], [3.579495, 4.016957, 4.190559], [7.145005, 6.471719, 13.003561], [5.35496, 8.058063, 12.491222], [5.357465, 5.629123, 11.58562], [7.146703, 7.271929, 10.745928], [3.570485, 4.852673, 10.013634], [5.368827, 6.462068, 9.186953], [7.149161, 8.062193, 8.353522], [3.57253, 5.664744, 7.656807], [5.372015, 7.283035, 6.772808], [5.32442, 4.848647, 5.979297], [3.573979, 6.418215, 5.334346], [7.137615, 0.937562, 14.144336], [1.768359, 2.49714, 15.252684], [7.135869, 4.090659, 15.771763], [7.139121, 1.659505, 16.683502], [1.767345, 3.301932, 17.499707], [3.584912, 0.03099, -0.014325], [5.375079, 1.605864, 0.761918], [7.160257, 3.232517, 1.566684], [7.159721, 0.873361, 2.558373], [5.28501, 2.391887, 3.040978], [5.340395, 7.982544, 4.189922], [1.780678, 2.472239, 13.001571], [7.143693, 4.060878, 12.487153], [7.144297, 1.619269, 11.60391], [1.7811, 3.269388, 10.757096], [5.361787, 0.849638, 10.010837], [7.147324, 2.443473, 9.219062], [1.782225, 4.054698, 8.405459], [5.363095, 1.635474, 7.630806], [7.150389, 3.254744, 6.825357], [7.151606, 0.896483, 5.821351], [5.275735, 2.414934, 5.354664], [1.774589, 4.945171, 14.132506], [3.55719, 6.510032, 15.264285], [1.770055, 8.094068, 15.798467], [1.768088, 5.657783, 16.673621], [3.542066, 7.317019, 17.527613], [5.373742, 4.019295, -0.049947], [7.161404, 5.601933, 0.763221], [1.786569, 7.260552, 1.614515], [1.829598, 4.822501, 2.396254], [7.160245, 6.42956, 3.04223], [7.154388, 3.927025, 4.194466], [3.567626, 6.47248, 13.003631], [1.779752, 8.058254, 12.490382], [1.779922, 5.62823, 11.585932], [3.569749, 7.269514, 10.74448], [7.146889, 4.852836, 10.0077], [1.773427, 6.461853, 9.187001], [3.5719, 8.063283, 8.37797], [7.149315, 5.637904, 7.619682], [1.775104, 7.284156, 6.772522], [1.824455, 4.84838, 5.978868], [7.151386, 6.45052, 5.338892]]}, "relaxed_by_dft_angstrom": {"symbols": ["Cu", "Cu", "Cu", "Cu", "Cu", "Cu", "Cu", "Cu", "Cu", "Cu", "Cu", "Cu", "Cu", "Cu", "Cu", "Cu", "Cu", "Cu", "Cu", "Cu", "Cu", "Cu", "Cu", "Cu", "Cu", "Cu", "Cu", "Cu", "Cu", "Cu", "Cu", "Cu", "Cu", "Cu", "Cu", "Cu", "Cu", "Cu", "Cu", "Cu", "Cu", "Cu", "Cu", "Cu", "Cu", "Cu", "Cu", "Cu", "Cu", "Cu", "Cu", "Cu", "Cu", "Cu", "Cu", "Cu", "Cu", "Cu", "Cu", "Cu", "Cu", "Cu", "Cu", "Cu", "Cu", "Cu", "Cu", "Cu", "Cu", "Cu", "Cu", "Cu", "Cu", "Cu", "Cu", "Cu", "Hf", "Cu", "Cu", "Cu", "Cu", "Cu", "Cu", "Cu", "Cu", "Cu", "Cu", "Cu"], "cell": [[7.1536, 0.0, 0.0], [0.0, 7.997968, 0.0], [1.758593, 0.866447, 18.300013]], "positions": [[3.563698, 0.931606, 14.139557], [5.344464, 2.49525, 15.260604], [3.556589, 4.086612, 15.790588], [3.550441, 1.658036, 16.681329], [5.344282, 3.30137, 17.510047], [7.16117, 0.036902, 0.016698], [1.796419, 1.609397, 0.76339], [3.582645, 3.25821, 1.544374], [3.581353, 0.763955, 2.433324], [1.890382, 2.39192, 3.042288], [1.814906, 7.986687, 4.190523], [5.355676, 2.467006, 13.009885], [3.568393, 4.056112, 12.474159], [3.570676, 1.619956, 11.598348], [5.36138, 3.26536, 10.759982], [1.778831, 0.849836, 10.012958], [3.571652, 2.448016, 9.210056], [5.362969, 4.056326, 8.410504], [1.786414, 1.639603, 7.631862], [3.573942, 3.282206, 6.849657], [3.574552, 0.785907, 5.940763], [1.884229, 2.412995, 5.359928], [5.34913, 4.932871, 14.132841], [7.133655, 6.507607, 15.258648], [5.34601, 8.090297, 15.815906], [5.346147, 5.655023, 16.665666], [7.146256, 7.316804, 17.523237], [1.794981, 4.020316, -0.053888], [3.583933, 5.633363, 0.718873], [5.379324, 7.259698, 1.611613], [5.333602, 4.824278, 2.370704], [3.584152, 6.393807, 3.049151], [3.57885, 4.027856, 4.191625], [7.147748, 6.464042, 13.002927], [5.356497, 8.052266, 12.486924], [5.357863, 5.628698, 11.590476], [7.146545, 7.271844, 10.745628], [3.572542, 4.852882, 10.014404], [5.369364, 6.465065, 9.189009], [7.149088, 8.067015, 8.350228], [3.57311, 5.669688, 7.661796], [5.371039, 7.283592, 6.773397], [5.324116, 4.851921, 5.9979], [3.573442, 6.41676, 5.333726], [7.13883, 0.934293, 14.143796], [1.770393, 2.494862, 15.247903], [7.136608, 4.086458, 15.780025], [7.139798, 1.660339, 16.68071], [1.767269, 3.298444, 17.497281], [3.584665, 0.032514, -0.015308], [5.371566, 1.609619, 0.763421], [7.159471, 3.235245, 1.559706], [7.158581, 0.882402, 2.53701], [5.27217, 2.391596, 3.041795], [5.341006, 7.987267, 4.190663], [1.781549, 2.466019, 13.000313], [7.144074, 4.054449, 12.478711], [7.14421, 1.6163, 11.608485], [1.779453, 3.265952, 10.756297], [5.362723, 0.849173, 10.013981], [7.148364, 2.442378, 9.221335], [1.781492, 4.057496, 8.411739], [5.359168, 1.639775, 7.632689], [7.151308, 3.25667, 6.834749], [7.152082, 0.904782, 5.839378], [5.265792, 2.412958, 5.359699], [1.776941, 4.9336, 14.13149], [3.557963, 6.50456, 15.259821], [1.770375, 8.092264, 15.809775], [1.767652, 5.659685, 16.669724], [3.542612, 7.316246, 17.523977], [5.374695, 4.018886, -0.057905], [7.160669, 5.605357, 0.762248], [1.78703, 7.258454, 1.611974], [1.830996, 4.824812, 2.377747], [7.158221, 6.442252, 3.041192], [7.154317, 3.933119, 4.19708], [3.565692, 6.467269, 13.002678], [1.778881, 8.052532, 12.480178], [1.779969, 5.624577, 11.585546], [3.570366, 7.268422, 10.744938], [7.145319, 4.85573, 10.011363], [1.773121, 6.464246, 9.189345], [3.572304, 8.066106, 8.376907], [7.149498, 5.641747, 7.622218], [1.776153, 7.283317, 6.774069], [1.825217, 4.851645, 5.999907], [7.151173, 6.460876, 5.341445]]}}, {"cell": "clean Σ9(221) tilt boundary", "dft_version": "0.2.0", "k_mesh": [4, 4, 2], "energy_eV": -636592.3994712739, "stress_GPa": [[0.9708, -0.0, -0.0], [-0.0, -0.3315, -0.0619], [-0.0, -0.0619, -0.0917]], "total_site_moment_bohr_magnetons": 0.0, "start_made_by": "relaxation in the learned potential PET-OMat", "start_angstrom": {"symbols": ["Cu", "Cu", "Cu", "Cu", "Cu", "Cu", "Cu", "Cu", "Cu", "Cu", "Cu", "Cu", "Cu", "Cu", "Cu", "Cu", "Cu", "Cu", "Cu", "Cu", "Cu", "Cu", "Cu", "Cu", "Cu", "Cu", "Cu", "Cu", "Cu", "Cu", "Cu", "Cu", "Cu", "Cu", "Cu", "Cu", "Cu", "Cu", "Cu", "Cu", "Cu", "Cu", "Cu", "Cu", "Cu", "Cu", "Cu", "Cu", "Cu", "Cu", "Cu", "Cu", "Cu", "Cu", "Cu", "Cu", "Cu", "Cu", "Cu", "Cu", "Cu", "Cu", "Cu", "Cu", "Cu", "Cu", "Cu", "Cu", "Cu", "Cu", "Cu", "Cu", "Cu", "Cu", "Cu", "Cu", "Cu", "Cu", "Cu", "Cu", "Cu", "Cu", "Cu", "Cu", "Cu", "Cu", "Cu", "Cu", "Cu", "Cu", "Cu", "Cu", "Cu", "Cu", "Cu", "Cu"], "cell": [[7.587539, -0.0, -0.0], [-0.0, 7.587539, -0.0], [-0.0, 2.402721, 19.598203]], "positions": [[5.68812, 9.375625, 15.15162], [6.95271, 3.921961, 15.783178], [5.68812, 6.052104, 16.300645], [6.95271, 8.132839, 16.919518], [5.68812, 2.650113, 17.546011], [6.95271, 4.77967, 18.116128], [5.68812, 6.873918, 18.711357], [6.95271, 8.972831, 19.317715], [0.629761, 1.107482, 0.306869], [1.894351, 3.206395, 0.913228], [0.629761, 5.300643, 1.508456], [1.894351, 7.430201, 2.078573], [0.629761, 1.947474, 2.705067], [1.894351, 4.02821, 3.323939], [0.629761, 6.158352, 3.841406], [1.894351, 0.704688, 4.472964], [6.95271, 7.332763, 14.467547], [6.95271, 3.095107, 13.490438], [5.68812, 5.159107, 13.942937], [0.629761, 6.926762, 12.363475], [6.95271, 8.973816, 11.868933], [0.629761, 3.618457, 11.425226], [6.95271, 5.651525, 10.679329], [0.629761, 7.741264, 10.023437], [6.95271, 2.33905, 9.601147], [0.629761, 4.428788, 8.945255], [6.95271, 6.461857, 8.199358], [0.629761, 1.106497, 7.755652], [6.95271, 3.153552, 7.26111], [1.894351, 4.921206, 5.681647], [0.629761, 6.985206, 6.134146], [0.629761, 2.74755, 5.157038], [0.629761, 9.375625, 15.15162], [1.894351, 3.921961, 15.783178], [0.629761, 6.052104, 16.300645], [1.894351, 8.132839, 16.919518], [0.629761, 2.650113, 17.546011], [1.894351, 4.77967, 18.116128], [0.629761, 6.873918, 18.711357], [1.894351, 8.972831, 19.317715], [3.15894, 1.107482, 0.306869], [4.42353, 3.206395, 0.913228], [3.15894, 5.300643, 1.508456], [4.42353, 7.430201, 2.078573], [3.15894, 1.947474, 2.705067], [4.42353, 4.02821, 3.323939], [3.15894, 6.158352, 3.841406], [4.42353, 0.704688, 4.472964], [1.894351, 7.332763, 14.467547], [1.894351, 3.095107, 13.490438], [0.629761, 5.159107, 13.942937], [3.15894, 6.926762, 12.363475], [1.894351, 8.973816, 11.868933], [3.15894, 3.618457, 11.425226], [1.894351, 5.651525, 10.679329], [3.15894, 7.741264, 10.023437], [1.894351, 2.33905, 9.601147], [3.15894, 4.428788, 8.945255], [1.894351, 6.461857, 8.199358], [3.15894, 1.106497, 7.755652], [1.894351, 3.153552, 7.26111], [4.42353, 4.921206, 5.681647], [3.15894, 6.985206, 6.134146], [3.15894, 2.74755, 5.157038], [3.15894, 9.375625, 15.15162], [4.42353, 3.921961, 15.783178], [3.15894, 6.052104, 16.300645], [4.42353, 8.132839, 16.919518], [3.15894, 2.650113, 17.546011], [4.42353, 4.77967, 18.116128], [3.15894, 6.873918, 18.711357], [4.42353, 8.972831, 19.317715], [5.68812, 1.107482, 0.306869], [6.95271, 3.206395, 0.913228], [5.68812, 5.300643, 1.508456], [6.95271, 7.430201, 2.078573], [5.68812, 1.947474, 2.705067], [6.95271, 4.02821, 3.323939], [5.68812, 6.158352, 3.841406], [6.95271, 0.704688, 4.472964], [4.42353, 7.332763, 14.467547], [4.42353, 3.095107, 13.490438], [3.15894, 5.159107, 13.942937], [5.68812, 6.926762, 12.363475], [4.42353, 8.973816, 11.868933], [5.68812, 3.618457, 11.425226], [4.42353, 5.651525, 10.679329], [5.68812, 7.741264, 10.023437], [4.42353, 2.33905, 9.601147], [5.68812, 4.428788, 8.945255], [4.42353, 6.461857, 8.199358], [5.68812, 1.106497, 7.755652], [4.42353, 3.153552, 7.26111], [6.95271, 4.921206, 5.681647], [5.68812, 6.985206, 6.134146], [5.68812, 2.74755, 5.157038]]}, "relaxed_by_dft_angstrom": {"symbols": ["Cu", "Cu", "Cu", "Cu", "Cu", "Cu", "Cu", "Cu", "Cu", "Cu", "Cu", "Cu", "Cu", "Cu", "Cu", "Cu", "Cu", "Cu", "Cu", "Cu", "Cu", "Cu", "Cu", "Cu", "Cu", "Cu", "Cu", "Cu", "Cu", "Cu", "Cu", "Cu", "Cu", "Cu", "Cu", "Cu", "Cu", "Cu", "Cu", "Cu", "Cu", "Cu", "Cu", "Cu", "Cu", "Cu", "Cu", "Cu", "Cu", "Cu", "Cu", "Cu", "Cu", "Cu", "Cu", "Cu", "Cu", "Cu", "Cu", "Cu", "Cu", "Cu", "Cu", "Cu", "Cu", "Cu", "Cu", "Cu", "Cu", "Cu", "Cu", "Cu", "Cu", "Cu", "Cu", "Cu", "Cu", "Cu", "Cu", "Cu", "Cu", "Cu", "Cu", "Cu", "Cu", "Cu", "Cu", "Cu", "Cu", "Cu", "Cu", "Cu", "Cu", "Cu", "Cu", "Cu"], "cell": [[7.587539, 0.0, 0.0], [0.0, 7.587539, 0.0], [0.0, 2.402721, 19.598203]], "positions": [[5.68812, 9.375625, 15.15162], [6.95271, 3.921961, 15.783178], [5.68812, 6.052104, 16.300645], [6.95271, 8.132839, 16.919518], [5.68812, 2.650113, 17.546011], [6.95271, 4.77967, 18.116128], [5.68812, 6.873918, 18.711357], [6.95271, 8.972831, 19.317715], [0.629761, 1.107482, 0.306869], [1.894351, 3.206395, 0.913228], [0.629761, 5.300643, 1.508456], [1.894351, 7.430201, 2.078573], [0.629761, 1.947474, 2.705067], [1.894351, 4.02821, 3.323939], [0.629761, 6.158352, 3.841406], [1.894351, 0.704688, 4.472964], [6.95271, 7.332763, 14.467547], [6.95271, 3.095107, 13.490438], [5.68812, 5.159107, 13.942937], [0.629761, 6.926762, 12.363475], [6.95271, 8.973816, 11.868933], [0.629761, 3.618457, 11.425226], [6.95271, 5.651525, 10.679329], [0.629761, 7.741264, 10.023437], [6.95271, 2.33905, 9.601147], [0.629761, 4.428788, 8.945255], [6.95271, 6.461857, 8.199358], [0.629761, 1.106497, 7.755652], [6.95271, 3.153552, 7.26111], [1.894351, 4.921206, 5.681647], [0.629761, 6.985206, 6.134146], [0.629761, 2.74755, 5.157038], [0.629761, 9.375625, 15.15162], [1.894351, 3.921961, 15.783178], [0.629761, 6.052104, 16.300645], [1.894351, 8.132839, 16.919518], [0.629761, 2.650113, 17.546011], [1.894351, 4.77967, 18.116128], [0.629761, 6.873918, 18.711357], [1.894351, 8.972831, 19.317715], [3.15894, 1.107482, 0.306869], [4.42353, 3.206395, 0.913228], [3.15894, 5.300643, 1.508456], [4.42353, 7.430201, 2.078573], [3.15894, 1.947474, 2.705067], [4.42353, 4.02821, 3.323939], [3.15894, 6.158352, 3.841406], [4.42353, 0.704688, 4.472964], [1.894351, 7.332763, 14.467547], [1.894351, 3.095107, 13.490438], [0.629761, 5.159107, 13.942937], [3.15894, 6.926762, 12.363475], [1.894351, 8.973816, 11.868933], [3.15894, 3.618457, 11.425226], [1.894351, 5.651525, 10.679329], [3.15894, 7.741264, 10.023437], [1.894351, 2.33905, 9.601147], [3.15894, 4.428788, 8.945255], [1.894351, 6.461857, 8.199358], [3.15894, 1.106497, 7.755652], [1.894351, 3.153552, 7.26111], [4.42353, 4.921206, 5.681647], [3.15894, 6.985206, 6.134146], [3.15894, 2.74755, 5.157038], [3.15894, 9.375625, 15.15162], [4.42353, 3.921961, 15.783178], [3.15894, 6.052104, 16.300645], [4.42353, 8.132839, 16.919518], [3.15894, 2.650113, 17.546011], [4.42353, 4.77967, 18.116128], [3.15894, 6.873918, 18.711357], [4.42353, 8.972831, 19.317715], [5.68812, 1.107482, 0.306869], [6.95271, 3.206395, 0.913228], [5.68812, 5.300643, 1.508456], [6.95271, 7.430201, 2.078573], [5.68812, 1.947474, 2.705067], [6.95271, 4.02821, 3.323939], [5.68812, 6.158352, 3.841406], [6.95271, 0.704688, 4.472964], [4.42353, 7.332763, 14.467547], [4.42353, 3.095107, 13.490438], [3.15894, 5.159107, 13.942937], [5.68812, 6.926762, 12.363475], [4.42353, 8.973816, 11.868933], [5.68812, 3.618457, 11.425226], [4.42353, 5.651525, 10.679329], [5.68812, 7.741264, 10.023437], [4.42353, 2.33905, 9.601147], [5.68812, 4.428788, 8.945255], [4.42353, 6.461857, 8.199358], [5.68812, 1.106497, 7.755652], [4.42353, 3.153552, 7.26111], [6.95271, 4.921206, 5.681647], [5.68812, 6.985206, 6.134146], [5.68812, 2.74755, 5.157038]]}}, {"cell": "Σ9(221) tilt boundary with one Hf", "site": "in place of one Cu, 0.5 Å from site 3, with like sites only 2.53 Å apart, 15 neighbours at 2.48–3.28 Å and the next at 3.55", "energy_from_the_grain_eV": -0.591, "k_mesh": [4, 4, 2], "energy_eV": -645694.52497104, "stress_GPa": [[-0.0389, -0.0, -0.0], [-0.0, -1.5388, -0.2888], [-0.0, -0.2888, -1.383]], "total_site_moment_bohr_magnetons": 0.0, "start_made_by": "relaxation in the learned potential PET-OMat", "start_angstrom": {"symbols": ["Cu", "Cu", "Cu", "Cu", "Cu", "Cu", "Cu", "Cu", "Cu", "Cu", "Cu", "Cu", "Cu", "Cu", "Cu", "Cu", "Cu", "Cu", "Cu", "Cu", "Cu", "Cu", "Cu", "Cu", "Cu", "Cu", "Cu", "Cu", "Cu", "Cu", "Cu", "Cu", "Cu", "Cu", "Cu", "Cu", "Cu", "Cu", "Cu", "Cu", "Cu", "Cu", "Cu", "Cu", "Cu", "Cu", "Cu", "Cu", "Cu", "Cu", "Cu", "Cu", "Cu", "Cu", "Cu", "Cu", "Cu", "Cu", "Cu", "Cu", "Cu", "Cu", "Cu", "Cu", "Cu", "Cu", "Cu", "Cu", "Cu", "Cu", "Cu", "Cu", "Cu", "Cu", "Cu", "Cu", "Cu", "Cu", "Cu", "Cu", "Cu", "Cu", "Cu", "Cu", "Hf", "Cu", "Cu", "Cu", "Cu", "Cu", "Cu", "Cu", "Cu", "Cu", "Cu", "Cu"], "cell": [[7.587539, 0.0, 0.0], [0.0, 7.587539, 0.0], [0.0, 2.402721, 19.598203]], "positions": [[5.648579, 9.433395, 15.098315], [6.965358, 3.924794, 15.827712], [5.700415, 6.111537, 16.407769], [6.9514, 8.195152, 16.888862], [5.691854, 2.682097, 17.574551], [6.963443, 4.813775, 18.141543], [5.691457, 6.933176, 18.737931], [6.955122, 9.007885, 19.327853], [0.630705, 1.135078, 0.324554], [1.893317, 3.248766, 0.912151], [0.630705, 5.336607, 1.504444], [1.895142, 7.45608, 2.094674], [0.630705, 1.981788, 2.693161], [1.894342, 4.071859, 3.315488], [0.630705, 6.173531, 3.850426], [1.894673, 0.73659, 4.467529], [6.958971, 7.444893, 14.371406], [6.921224, 3.126661, 13.458341], [5.775814, 5.250437, 14.17156], [0.630705, 6.760751, 12.282659], [7.004008, 8.883593, 11.909676], [0.630705, 3.600099, 11.407375], [6.970598, 5.573784, 10.520955], [0.630705, 7.690298, 10.003461], [6.952511, 2.294376, 9.623737], [0.630705, 4.332342, 8.821017], [6.953912, 6.403709, 8.147579], [0.630705, 1.046158, 7.792504], [6.947914, 3.026971, 7.196634], [1.895641, 4.927433, 5.732996], [0.630705, 7.00669, 6.108523], [0.630705, 2.790588, 5.099019], [0.630705, 9.442245, 15.13779], [1.883591, 3.924794, 15.827712], [0.630705, 6.11685, 16.272691], [1.897549, 8.195152, 16.888862], [0.630705, 2.674516, 17.569559], [1.885506, 4.813775, 18.141543], [0.630705, 6.921833, 18.690214], [1.893827, 9.007885, 19.327853], [3.156575, 1.140779, 0.333346], [4.424474, 3.252883, 0.933983], [3.159539, 5.342439, 1.522593], [4.424474, 7.459442, 2.10031], [3.158585, 1.98358, 2.700659], [4.424474, 4.074916, 3.327961], [3.159594, 6.177586, 3.864572], [4.424474, 0.737662, 4.469136], [1.889978, 7.444893, 14.371406], [1.927724, 3.126661, 13.458341], [0.630705, 5.157252, 13.99436], [3.117843, 6.646347, 12.322607], [1.844941, 8.883593, 11.909676], [3.151856, 3.604656, 11.386638], [1.878351, 5.573784, 10.520955], [3.162928, 7.69714, 10.088485], [1.896438, 2.294376, 9.623737], [3.165624, 4.339226, 8.828961], [1.895037, 6.403709, 8.147579], [3.159205, 1.03592, 7.836569], [1.901035, 3.026971, 7.196634], [4.424474, 4.930568, 5.747164], [3.161552, 7.020034, 6.124233], [3.15932, 2.792262, 5.099091], [3.20037, 9.433395, 15.098315], [4.424474, 3.979394, 15.884555], [3.148534, 6.111537, 16.407769], [4.424474, 8.197329, 16.9272], [3.157095, 2.682097, 17.574551], [4.424474, 4.820059, 18.184197], [3.157492, 6.933176, 18.737931], [4.424474, 9.017528, 19.339825], [5.692374, 1.140779, 0.333346], [6.955632, 3.248766, 0.912151], [5.68941, 5.342439, 1.522593], [6.953807, 7.45608, 2.094674], [5.690364, 1.98358, 2.700659], [6.954607, 4.071859, 3.315488], [5.689355, 6.177586, 3.864572], [6.954276, 0.73659, 4.467529], [4.424474, 7.29838, 14.506594], [4.424474, 3.457747, 13.529485], [3.073135, 5.250437, 14.17156], [5.731106, 6.646347, 12.322607], [4.424474, 8.896826, 12.303119], [5.697093, 3.604656, 11.386638], [4.424474, 5.571615, 10.549311], [5.686021, 7.69714, 10.088485], [4.424474, 2.276823, 9.653288], [5.683325, 4.339226, 8.828961], [4.424474, 6.418815, 8.173655], [5.689744, 1.03592, 7.836569], [4.424474, 3.018624, 7.197242], [6.953307, 4.927433, 5.732996], [5.687397, 7.020034, 6.124233], [5.689629, 2.792262, 5.099091]]}, "relaxed_by_dft_angstrom": {"symbols": ["Cu", "Cu", "Cu", "Cu", "Cu", "Cu", "Cu", "Cu", "Cu", "Cu", "Cu", "Cu", "Cu", "Cu", "Cu", "Cu", "Cu", "Cu", "Cu", "Cu", "Cu", "Cu", "Cu", "Cu", "Cu", "Cu", "Cu", "Cu", "Cu", "Cu", "Cu", "Cu", "Cu", "Cu", "Cu", "Cu", "Cu", "Cu", "Cu", "Cu", "Cu", "Cu", "Cu", "Cu", "Cu", "Cu", "Cu", "Cu", "Cu", "Cu", "Cu", "Cu", "Cu", "Cu", "Cu", "Cu", "Cu", "Cu", "Cu", "Cu", "Cu", "Cu", "Cu", "Cu", "Cu", "Cu", "Cu", "Cu", "Cu", "Cu", "Cu", "Cu", "Cu", "Cu", "Cu", "Cu", "Cu", "Cu", "Cu", "Cu", "Cu", "Cu", "Cu", "Cu", "Hf", "Cu", "Cu", "Cu", "Cu", "Cu", "Cu", "Cu", "Cu", "Cu", "Cu", "Cu"], "cell": [[7.587539, 0.0, 0.0], [0.0, 7.587539, 0.0], [0.0, 2.402721, 19.598203]], "positions": [[5.645735, 9.446793, 15.103655], [6.9652, 3.924821, 15.827635], [5.70161, 6.113287, 16.413593], [6.952381, 8.199705, 16.887346], [5.692616, 2.683944, 17.574885], [6.964515, 4.816306, 18.14291], [5.691398, 6.936212, 18.737643], [6.955371, 9.00959, 19.32955], [0.630705, 1.133822, 0.321219], [1.894126, 3.248384, 0.912679], [0.630705, 5.334255, 1.502171], [1.895517, 7.455413, 2.096226], [0.630705, 1.979111, 2.690748], [1.893655, 4.070498, 3.313728], [0.630705, 6.172321, 3.847865], [1.89411, 0.730727, 4.465082], [6.95567, 7.455177, 14.374449], [6.916343, 3.129398, 13.449958], [5.780971, 5.259768, 14.183814], [0.630705, 6.763209, 12.281345], [7.010925, 8.889762, 11.887096], [0.630705, 3.598037, 11.39364], [6.970281, 5.572047, 10.522482], [0.630705, 7.686719, 9.997999], [6.954497, 2.286767, 9.610678], [0.630705, 4.331539, 8.822115], [6.953002, 6.401482, 8.153755], [0.630705, 1.038958, 7.784741], [6.948968, 3.025297, 7.196735], [1.89503, 4.921653, 5.721244], [0.630705, 6.994859, 6.108731], [0.630705, 2.788377, 5.093877], [0.630705, 9.452249, 15.135374], [1.883749, 3.924821, 15.827635], [0.630705, 6.116576, 16.267482], [1.896568, 8.199705, 16.887346], [0.630705, 2.676053, 17.566953], [1.884434, 4.816306, 18.14291], [0.630705, 6.923905, 18.688058], [1.893578, 9.00959, 19.32955], [3.155788, 1.141091, 0.333329], [4.424474, 3.25275, 0.935774], [3.159684, 5.342363, 1.523245], [4.424474, 7.459707, 2.102707], [3.15866, 1.981382, 2.704208], [4.424474, 4.074724, 3.327925], [3.160047, 6.176928, 3.869611], [4.424474, 0.732734, 4.469515], [1.893279, 7.455177, 14.374449], [1.932606, 3.129398, 13.449958], [0.630705, 5.16207, 13.996885], [3.107662, 6.638738, 12.325831], [1.838023, 8.889762, 11.887096], [3.147713, 3.595359, 11.36672], [1.878668, 5.572047, 10.522482], [3.162322, 7.693379, 10.09124], [1.894452, 2.286767, 9.610678], [3.167071, 4.335582, 8.832411], [1.895947, 6.401482, 8.153755], [3.160792, 1.030988, 7.842299], [1.899981, 3.025297, 7.196735], [4.424474, 4.924567, 5.740753], [3.161591, 7.014943, 6.129785], [3.159586, 2.792589, 5.096033], [3.203214, 9.446793, 15.103655], [4.424474, 3.986592, 15.884188], [3.147339, 6.113287, 16.413593], [4.424474, 8.202169, 16.930408], [3.156333, 2.683944, 17.574885], [4.424474, 4.820745, 18.187559], [3.15755, 6.936212, 18.737643], [4.424474, 9.020128, 19.342221], [5.693161, 1.141091, 0.333329], [6.954823, 3.248384, 0.912679], [5.689265, 5.342363, 1.523245], [6.953432, 7.455413, 2.096226], [5.690288, 1.981382, 2.704208], [6.955294, 4.070498, 3.313728], [5.688902, 6.176928, 3.869611], [6.954839, 0.730727, 4.465082], [4.424474, 7.295395, 14.531766], [4.424474, 3.494494, 13.520223], [3.067977, 5.259768, 14.183814], [5.741287, 6.638738, 12.325831], [4.424474, 8.895797, 12.349396], [5.701236, 3.595359, 11.36672], [4.424474, 5.569139, 10.557415], [5.686627, 7.693379, 10.09124], [4.424474, 2.27297, 9.64649], [5.681878, 4.335582, 8.832411], [4.424474, 6.420575, 8.184394], [5.688157, 1.030988, 7.842299], [4.424474, 3.013811, 7.199164], [6.953918, 4.921653, 5.721244], [5.687358, 7.014943, 6.129785], [5.689363, 2.792589, 5.096033]]}}, {"cell": "Σ9(221) tilt boundary with one Hf", "site": "in place of one Cu, 0.4 Å from site 4, with like sites only 2.53 Å apart, 15 neighbours at 2.49–3.28 Å and the next at 3.53", "energy_from_the_grain_eV": -0.584, "k_mesh": [4, 4, 2], "energy_eV": -645694.5128072461, "stress_GPa": [[-0.0638, -0.0, -0.0], [-0.0, -1.3556, 0.2158], [-0.0, 0.2158, -1.4885]], "total_site_moment_bohr_magnetons": 0.0, "start_made_by": "relaxation in the learned potential PET-OMat", "start_angstrom": {"symbols": ["Cu", "Cu", "Cu", "Cu", "Cu", "Cu", "Cu", "Cu", "Cu", "Cu", "Cu", "Cu", "Cu", "Cu", "Cu", "Cu", "Cu", "Cu", "Cu", "Cu", "Cu", "Cu", "Cu", "Cu", "Cu", "Cu", "Cu", "Cu", "Cu", "Cu", "Cu", "Cu", "Cu", "Cu", "Cu", "Cu", "Cu", "Cu", "Cu", "Cu", "Cu", "Cu", "Cu", "Cu", "Cu", "Cu", "Cu", "Cu", "Cu", "Cu", "Cu", "Cu", "Cu", "Cu", "Cu", "Cu", "Cu", "Cu", "Cu", "Cu", "Cu", "Hf", "Cu", "Cu", "Cu", "Cu", "Cu", "Cu", "Cu", "Cu", "Cu", "Cu", "Cu", "Cu", "Cu", "Cu", "Cu", "Cu", "Cu", "Cu", "Cu", "Cu", "Cu", "Cu", "Cu", "Cu", "Cu", "Cu", "Cu", "Cu", "Cu", "Cu", "Cu", "Cu", "Cu", "Cu"], "cell": [[7.587539, 0.0, 0.0], [0.0, 7.587539, 0.0], [0.0, 2.402721, 19.598203]], "positions": [[5.688367, 9.380303, 15.149768], [6.957022, 3.92454, 15.80119], [5.689183, 6.077479, 16.305024], [6.952884, 8.148891, 16.908084], [5.689674, 2.662582, 17.54997], [6.952755, 4.80614, 18.107165], [5.688383, 6.90436, 18.705012], [6.952915, 8.991228, 19.308261], [0.630705, 1.140668, 0.280266], [1.897239, 3.248869, 0.889207], [0.630705, 5.326003, 1.495758], [1.89591, 7.459392, 2.040665], [0.630705, 2.006587, 2.648666], [1.898534, 4.070148, 3.323247], [0.630705, 6.19278, 3.806622], [1.875818, 0.744155, 4.367451], [6.957773, 7.347288, 14.433979], [6.955312, 3.101577, 13.506503], [5.690603, 5.146867, 14.009829], [0.630705, 6.83631, 12.315008], [6.963523, 8.923087, 11.94602], [0.630705, 3.613437, 11.454719], [6.947724, 5.585839, 10.599187], [0.630705, 7.700635, 10.013745], [6.964097, 2.347588, 9.668825], [0.630705, 4.360975, 8.888527], [6.955538, 6.381748, 8.135106], [0.630705, 1.11191, 7.804302], [6.923249, 3.107867, 7.212118], [1.84806, 4.983879, 5.692513], [0.630705, 7.09807, 6.087848], [0.630705, 2.766582, 5.124393], [0.630705, 9.379126, 15.152298], [1.891926, 3.92454, 15.80119], [0.630705, 6.073499, 16.28834], [1.896064, 8.148891, 16.908084], [0.630705, 2.660528, 17.546101], [1.896193, 4.80614, 18.107165], [0.630705, 6.900639, 18.692735], [1.896034, 8.991228, 19.308261], [3.161724, 1.137808, 0.292239], [4.424474, 3.249206, 0.891763], [3.161047, 5.330876, 1.516275], [4.424474, 7.451694, 2.063836], [3.163652, 1.999171, 2.657085], [4.424474, 4.08122, 3.355036], [3.160892, 6.192168, 3.877945], [4.424474, 0.747683, 4.396062], [1.891176, 7.347288, 14.433979], [1.893636, 3.101577, 13.506503], [0.630705, 5.156763, 13.967315], [3.151632, 6.809155, 12.367861], [1.885426, 8.923087, 11.94602], [3.158462, 3.597364, 11.454588], [1.901224, 5.585839, 10.599187], [3.148671, 7.707316, 10.150584], [1.884851, 2.347588, 9.668825], [3.202964, 4.373673, 8.846937], [1.893411, 6.381748, 8.135106], [3.064813, 1.025605, 7.975593], [1.925699, 3.107867, 7.212118], [4.424474, 4.9662, 6.083511], [3.117718, 7.213963, 6.125587], [3.147905, 2.754772, 5.110242], [3.160581, 9.380303, 15.149768], [4.424474, 3.923089, 15.810077], [3.159765, 6.077479, 16.305024], [4.424474, 8.152785, 16.915296], [3.159274, 2.662582, 17.54997], [4.424474, 4.805437, 18.111493], [3.160565, 6.90436, 18.705012], [4.424474, 8.993712, 19.317901], [5.687225, 1.137808, 0.292239], [6.951709, 3.248869, 0.889207], [5.687902, 5.330876, 1.516275], [6.953038, 7.459392, 2.040665], [5.685297, 1.999171, 2.657085], [6.950414, 4.070148, 3.323247], [5.688056, 6.192168, 3.877945], [6.973131, 0.744155, 4.367451], [4.424474, 7.343034, 14.446721], [4.424474, 3.116943, 13.51179], [3.158345, 5.146867, 14.009829], [5.697317, 6.809155, 12.367861], [4.424474, 8.903793, 12.009427], [5.690486, 3.597364, 11.454588], [4.424474, 5.58287, 10.643541], [5.700277, 7.707316, 10.150584], [4.424474, 2.29044, 9.714063], [5.645984, 4.373673, 8.846937], [4.424474, 6.544953, 8.270093], [5.784135, 1.025605, 7.975593], [4.424474, 2.780134, 7.273425], [7.000888, 4.983879, 5.692513], [5.73123, 7.213963, 6.125587], [5.701043, 2.754772, 5.110242]]}, "relaxed_by_dft_angstrom": {"symbols": ["Cu", "Cu", "Cu", "Cu", "Cu", "Cu", "Cu", "Cu", "Cu", "Cu", "Cu", "Cu", "Cu", "Cu", "Cu", "Cu", "Cu", "Cu", "Cu", "Cu", "Cu", "Cu", "Cu", "Cu", "Cu", "Cu", "Cu", "Cu", "Cu", "Cu", "Cu", "Cu", "Cu", "Cu", "Cu", "Cu", "Cu", "Cu", "Cu", "Cu", "Cu", "Cu", "Cu", "Cu", "Cu", "Cu", "Cu", "Cu", "Cu", "Cu", "Cu", "Cu", "Cu", "Cu", "Cu", "Cu", "Cu", "Cu", "Cu", "Cu", "Cu", "Hf", "Cu", "Cu", "Cu", "Cu", "Cu", "Cu", "Cu", "Cu", "Cu", "Cu", "Cu", "Cu", "Cu", "Cu", "Cu", "Cu", "Cu", "Cu", "Cu", "Cu", "Cu", "Cu", "Cu", "Cu", "Cu", "Cu", "Cu", "Cu", "Cu", "Cu", "Cu", "Cu", "Cu", "Cu"], "cell": [[7.587539, 0.0, 0.0], [0.0, 7.587539, 0.0], [0.0, 2.402721, 19.598203]], "positions": [[5.688802, 9.38696, 15.148084], [6.959022, 3.927598, 15.79836], [5.688969, 6.078444, 16.309658], [6.952372, 8.151585, 16.905574], [5.691089, 2.664975, 17.546856], [6.952036, 4.807073, 18.109987], [5.687219, 6.905601, 18.705261], [6.95138, 8.991103, 19.3066], [0.630705, 1.136807, 0.276968], [1.895972, 3.247149, 0.891363], [0.630705, 5.327301, 1.487385], [1.897785, 7.460646, 2.03947], [0.630705, 2.001528, 2.647413], [1.898063, 4.069525, 3.31502], [0.630705, 6.194112, 3.798403], [1.876606, 0.739267, 4.366097], [6.958546, 7.346131, 14.44282], [6.956573, 3.107972, 13.501788], [5.690485, 5.152465, 14.018441], [0.630705, 6.850495, 12.313392], [6.964702, 8.931347, 11.934953], [0.630705, 3.605415, 11.438986], [6.94887, 5.588688, 10.604552], [0.630705, 7.701583, 10.00264], [6.964833, 2.341844, 9.660518], [0.630705, 4.356952, 8.898459], [6.952967, 6.370489, 8.137826], [0.630705, 1.114204, 7.794591], [6.915458, 3.120136, 7.214315], [1.840711, 4.975778, 5.662181], [0.630705, 7.090706, 6.087677], [0.630705, 2.761951, 5.121373], [0.630705, 9.385345, 15.154009], [1.889927, 3.927598, 15.79836], [0.630705, 6.072051, 16.288138], [1.896577, 8.151585, 16.905574], [0.630705, 2.660502, 17.543535], [1.896912, 4.807073, 18.109987], [0.630705, 6.90046, 18.688296], [1.897568, 8.991103, 19.3066], [3.163012, 1.138197, 0.292325], [4.424474, 3.24989, 0.893067], [3.161524, 5.330104, 1.51499], [4.424474, 7.449673, 2.06963], [3.165398, 1.997128, 2.658024], [4.424474, 4.080725, 3.350315], [3.160533, 6.1928, 3.878982], [4.424474, 0.747994, 4.403783], [1.890403, 7.346131, 14.44282], [1.892375, 3.107972, 13.501788], [0.630705, 5.164473, 13.96422], [3.149336, 6.817199, 12.374759], [1.884246, 8.931347, 11.934953], [3.155871, 3.591653, 11.443393], [1.900078, 5.588688, 10.604552], [3.147629, 7.705877, 10.155007], [1.884115, 2.341844, 9.660518], [3.206049, 4.367632, 8.868305], [1.895981, 6.370489, 8.137826], [3.060937, 1.017147, 7.978926], [1.93349, 3.120136, 7.214315], [4.424474, 4.959836, 6.125653], [3.109667, 7.214036, 6.128429], [3.143916, 2.757401, 5.104543], [3.160146, 9.38696, 15.148084], [4.424474, 3.922193, 15.805445], [3.159979, 6.078444, 16.309658], [4.424474, 8.158704, 16.914587], [3.15786, 2.664975, 17.546856], [4.424474, 4.804551, 18.109607], [3.16173, 6.905601, 18.705261], [4.424474, 8.997766, 19.317956], [5.685936, 1.138197, 0.292325], [6.952976, 3.247149, 0.891363], [5.687424, 5.330104, 1.51499], [6.951163, 7.460646, 2.03947], [5.68355, 1.997128, 2.658024], [6.950886, 4.069525, 3.31502], [5.688416, 6.1928, 3.878982], [6.972343, 0.739267, 4.366097], [4.424474, 7.34429, 14.45577], [4.424474, 3.12538, 13.504553], [3.158463, 5.152465, 14.018441], [5.699612, 6.817199, 12.374759], [4.424474, 8.910099, 12.006536], [5.693078, 3.591653, 11.443393], [4.424474, 5.584687, 10.657227], [5.701319, 7.705877, 10.155007], [4.424474, 2.278154, 9.713988], [5.642899, 4.367632, 8.868305], [4.424474, 6.546185, 8.295359], [5.788012, 1.017147, 7.978926], [4.424474, 2.757197, 7.285021], [7.008238, 4.975778, 5.662181], [5.739281, 7.214036, 6.128429], [5.705033, 2.757401, 5.104543]]}}, {"cell": "Σ9(221) tilt boundary with one Hf", "site": "in place of one Cu, 0.4 Å from site 9, with like sites only 2.53 Å apart, 13 neighbours at 2.60–2.96 Å and the next at 3.32", "energy_from_the_grain_eV": -0.324, "k_mesh": [4, 4, 2], "energy_eV": -645694.1909418644, "stress_GPa": [[-0.2068, 0.0428, 0.0401], [0.0428, 0.388, 2.0691], [0.0401, 2.0691, -2.4091]], "total_site_moment_bohr_magnetons": 0.0, "start_made_by": "relaxation in the learned potential PET-OMat", "start_angstrom": {"symbols": ["Cu", "Cu", "Cu", "Cu", "Cu", "Cu", "Cu", "Cu", "Cu", "Cu", "Cu", "Cu", "Cu", "Cu", "Cu", "Cu", "Cu", "Cu", "Cu", "Cu", "Cu", "Cu", "Cu", "Cu", "Cu", "Cu", "Cu", "Cu", "Cu", "Cu", "Cu", "Cu", "Cu", "Cu", "Cu", "Cu", "Cu", "Cu", "Cu", "Cu", "Cu", "Cu", "Cu", "Cu", "Cu", "Cu", "Cu", "Cu", "Cu", "Cu", "Cu", "Cu", "Cu", "Cu", "Cu", "Cu", "Cu", "Cu", "Cu", "Cu", "Cu", "Cu", "Cu", "Cu", "Cu", "Cu", "Cu", "Cu", "Cu", "Cu", "Cu", "Cu", "Cu", "Cu", "Cu", "Cu", "Cu", "Cu", "Cu", "Cu", "Cu", "Cu", "Cu", "Cu", "Cu", "Cu", "Cu", "Cu", "Hf", "Cu", "Cu", "Cu", "Cu", "Cu", "Cu", "Cu"], "cell": [[7.587539, 0.0, 0.0], [0.0, 7.587539, 0.0], [0.0, 2.402721, 19.598203]], "positions": [[5.670861, 9.249101, 15.215789], [6.953212, 3.8511, 15.85002], [5.687775, 6.038282, 16.313737], [6.944459, 8.088091, 16.962076], [5.685041, 2.62722, 17.589948], [6.95319, 4.795298, 18.127729], [5.684495, 6.896808, 18.734503], [6.949296, 9.007987, 19.350238], [0.627535, 1.150782, 0.329522], [1.891261, 3.2825, 0.901789], [0.627748, 5.403281, 1.514858], [1.893187, 7.507559, 2.129351], [0.62926, 2.061282, 2.668509], [1.891899, 4.207718, 3.272769], [0.628786, 6.267606, 3.934016], [1.898264, 0.879283, 4.472325], [6.950789, 7.274203, 14.328283], [6.956578, 2.91037, 13.611496], [5.681112, 5.023796, 14.080005], [0.652947, 6.616459, 12.222518], [6.95532, 8.848499, 11.912021], [0.63104, 3.63211, 11.63379], [6.985914, 5.388525, 10.331477], [0.649955, 7.678106, 10.10866], [6.995017, 2.598935, 9.698153], [0.632266, 4.439897, 8.346843], [6.968109, 6.559567, 8.16815], [0.628784, 1.130232, 8.020906], [6.944633, 2.8495, 7.00649], [1.892514, 5.056259, 5.899144], [0.63225, 7.230851, 6.155497], [0.630177, 2.99318, 4.975074], [0.623216, 9.244959, 15.241776], [1.879513, 3.85066, 15.850127], [0.626007, 6.042831, 16.259988], [1.892385, 8.087829, 16.962099], [0.624812, 2.627769, 17.594554], [1.887157, 4.795285, 18.127548], [0.626162, 6.894531, 18.723752], [1.890997, 9.007894, 19.350054], [3.155614, 1.150904, 0.327059], [4.421206, 3.282364, 0.904925], [3.156982, 5.403152, 1.518493], [4.422046, 7.507121, 2.128557], [3.1577, 2.059848, 2.664579], [4.423053, 4.206813, 3.274546], [3.159355, 6.263161, 3.935985], [4.424933, 0.87812, 4.470486], [1.894753, 7.273723, 14.330721], [1.869547, 2.910811, 13.610849], [0.616309, 5.030903, 13.973969], [3.149608, 6.493306, 12.254399], [1.965914, 8.861651, 11.899984], [3.091518, 3.85807, 11.763166], [1.880731, 5.389144, 10.329689], [3.179341, 7.623715, 10.154117], [1.851669, 2.604891, 9.69225], [3.161897, 4.447925, 8.344639], [1.886489, 6.558533, 8.165426], [3.12281, 1.098631, 8.042589], [1.903806, 2.849908, 7.006405], [4.42512, 5.037907, 5.914217], [3.165335, 7.211847, 6.154511], [3.160211, 2.99323, 4.966442], [3.162469, 9.249143, 15.216287], [4.416046, 3.839088, 15.851565], [3.152274, 6.037942, 16.314039], [4.418651, 8.090849, 16.965614], [3.15221, 2.627351, 17.590152], [4.420313, 4.790874, 18.133036], [3.1557, 6.897082, 18.734388], [4.420288, 9.010124, 19.350314], [5.686735, 1.150911, 0.327003], [6.951261, 3.282332, 0.902028], [5.686209, 5.403197, 1.518548], [6.950716, 7.507854, 2.129649], [5.68807, 2.060116, 2.664829], [6.954043, 4.207714, 3.272821], [5.686355, 6.263228, 3.936152], [6.950954, 0.880299, 4.472938], [4.422686, 7.216461, 14.39266], [4.411912, 2.936437, 13.561454], [3.139692, 5.026019, 14.079428], [5.741723, 6.484376, 12.252434], [4.460787, 8.59991, 12.191847], [5.756744, 3.85125, 11.761173], [4.433979, 5.378729, 10.345378], [5.706244, 7.633466, 10.158639], [4.421838, 2.526963, 9.914029], [5.692504, 4.445699, 8.347452], [4.428438, 6.564435, 8.181255], [5.722059, 1.098806, 8.041905], [4.42421, 2.816099, 7.016855], [6.958025, 5.055662, 5.899939], [5.688553, 7.211025, 6.154594], [5.6876, 2.993812, 4.966885]]}, "relaxed_by_dft_angstrom": {"symbols": ["Cu", "Cu", "Cu", "Cu", "Cu", "Cu", "Cu", "Cu", "Cu", "Cu", "Cu", "Cu", "Cu", "Cu", "Cu", "Cu", "Cu", "Cu", "Cu", "Cu", "Cu", "Cu", "Cu", "Cu", "Cu", "Cu", "Cu", "Cu", "Cu", "Cu", "Cu", "Cu", "Cu", "Cu", "Cu", "Cu", "Cu", "Cu", "Cu", "Cu", "Cu", "Cu", "Cu", "Cu", "Cu", "Cu", "Cu", "Cu", "Cu", "Cu", "Cu", "Cu", "Cu", "Cu", "Cu", "Cu", "Cu", "Cu", "Cu", "Cu", "Cu", "Cu", "Cu", "Cu", "Cu", "Cu", "Cu", "Cu", "Cu", "Cu", "Cu", "Cu", "Cu", "Cu", "Cu", "Cu", "Cu", "Cu", "Cu", "Cu", "Cu", "Cu", "Cu", "Cu", "Cu", "Cu", "Cu", "Cu", "Hf", "Cu", "Cu", "Cu", "Cu", "Cu", "Cu", "Cu"], "cell": [[7.587539, 0.0, 0.0], [0.0, 7.587539, 0.0], [0.0, 2.402721, 19.598203]], "positions": [[5.670077, 9.257677, 15.220588], [6.953513, 3.853619, 15.846613], [5.687091, 6.038117, 16.319089], [6.943218, 8.092389, 16.963635], [5.685702, 2.629822, 17.590177], [6.953605, 4.796371, 18.128083], [5.684458, 6.897707, 18.733999], [6.950448, 9.00872, 19.351397], [0.627388, 1.148384, 0.329622], [1.892331, 3.280289, 0.90465], [0.62807, 5.396163, 1.513753], [1.893649, 7.504706, 2.131311], [0.629097, 2.057556, 2.670265], [1.893702, 4.201885, 3.274247], [0.629503, 6.260366, 3.928191], [1.896159, 0.871698, 4.470388], [6.948843, 7.274116, 14.338495], [6.956213, 2.904033, 13.6102], [5.675836, 5.024689, 14.087646], [0.655951, 6.647638, 12.221664], [6.946737, 8.87806, 11.875082], [0.63073, 3.629942, 11.627704], [6.992478, 5.3868, 10.32397], [0.653929, 7.682253, 10.097181], [7.002594, 2.60973, 9.677741], [0.632158, 4.446501, 8.336218], [6.965777, 6.558826, 8.164086], [0.626553, 1.121378, 8.003928], [6.942989, 2.850509, 7.011624], [1.895459, 5.049374, 5.889656], [0.632602, 7.211579, 6.149289], [0.630027, 2.992787, 4.977013], [0.622741, 9.247149, 15.24479], [1.876688, 3.853086, 15.847272], [0.625421, 6.044445, 16.256307], [1.89381, 8.092381, 16.964035], [0.62456, 2.629407, 17.591683], [1.886871, 4.79649, 18.128321], [0.626337, 6.895122, 18.720784], [1.890251, 9.008782, 19.351568], [3.155764, 1.149346, 0.328005], [4.421589, 3.28199, 0.911328], [3.155983, 5.400265, 1.518907], [4.422285, 7.502383, 2.13032], [3.158541, 2.055181, 2.667713], [4.423067, 4.203821, 3.277517], [3.159951, 6.257895, 3.938751], [4.42466, 0.869676, 4.469847], [1.89446, 7.272013, 14.343817], [1.866262, 2.905637, 13.609611], [0.612837, 5.034331, 13.961796], [3.14622, 6.488553, 12.2592], [1.984632, 8.892502, 11.864486], [3.079481, 3.899005, 11.782416], [1.87567, 5.388887, 10.322264], [3.178061, 7.605114, 10.153574], [1.839758, 2.615981, 9.672973], [3.164064, 4.449336, 8.336911], [1.888831, 6.55756, 8.160884], [3.120865, 1.099816, 8.051463], [1.90348, 2.85039, 7.01158], [4.425364, 5.035248, 5.914607], [3.163703, 7.208389, 6.153907], [3.160283, 2.987266, 4.968637], [3.161503, 9.258779, 15.2215], [4.414824, 3.837005, 15.852413], [3.152425, 6.037964, 16.320233], [4.418464, 8.096805, 16.966726], [3.151328, 2.629928, 17.590961], [4.420412, 4.793569, 18.138043], [3.155819, 6.897784, 18.734464], [4.420454, 9.010412, 19.351088], [5.686613, 1.149226, 0.327797], [6.950746, 3.280254, 0.90439], [5.687777, 5.400122, 1.518651], [6.950853, 7.504645, 2.131157], [5.687297, 2.055156, 2.667607], [6.952329, 4.201793, 3.274211], [5.686677, 6.257659, 3.938498], [6.952978, 0.871644, 4.470126], [4.421163, 7.217466, 14.408563], [4.410072, 2.931867, 13.548389], [3.138644, 5.027146, 14.088614], [5.751418, 6.477286, 12.25519], [4.466843, 8.563792, 12.22359], [5.767739, 3.889315, 11.779352], [4.435334, 5.387511, 10.33877], [5.714017, 7.616147, 10.157376], [4.419669, 2.522778, 9.961866], [5.689869, 4.447557, 8.339103], [4.428662, 6.56206, 8.173342], [5.72002, 1.100261, 8.049828], [4.422861, 2.817961, 7.021634], [6.955203, 5.049223, 5.890273], [5.690473, 7.207614, 6.153584], [5.687299, 2.987219, 4.968757]]}}, {"cell": "clean Σ5(100) twist boundary", "dft_version": "0.2.0", "k_mesh": [4, 4, 2], "energy_eV": -663116.5369925527, "stress_GPa": [[1.9178, -0.0, -0.0], [-0.0, 1.9178, -0.0], [-0.0, -0.0, 0.3681]], "total_site_moment_bohr_magnetons": 0.0, "start_made_by": "relaxation in the learned potential PET-OMat", "start_angstrom": {"symbols": ["Cu", "Cu", "Cu", "Cu", "Cu", "Cu", "Cu", "Cu", "Cu", "Cu", "Cu", "Cu", "Cu", "Cu", "Cu", "Cu", "Cu", "Cu", "Cu", "Cu", "Cu", "Cu", "Cu", "Cu", "Cu", "Cu", "Cu", "Cu", "Cu", "Cu", "Cu", "Cu", "Cu", "Cu", "Cu", "Cu", "Cu", "Cu", "Cu", "Cu", "Cu", "Cu", "Cu", "Cu", "Cu", "Cu", "Cu", "Cu", "Cu", "Cu", "Cu", "Cu", "Cu", "Cu", "Cu", "Cu", "Cu", "Cu", "Cu", "Cu", "Cu", "Cu", "Cu", "Cu", "Cu", "Cu", "Cu", "Cu", "Cu", "Cu", "Cu", "Cu", "Cu", "Cu", "Cu", "Cu", "Cu", "Cu", "Cu", "Cu", "Cu", "Cu", "Cu", "Cu", "Cu", "Cu", "Cu", "Cu", "Cu", "Cu", "Cu", "Cu", "Cu", "Cu", "Cu", "Cu", "Cu", "Cu", "Cu", "Cu"], "cell": [[7.587539, -2.52918, 0.0], [2.52918, 7.587539, 0.0], [0.0, 0.0, 18.470154]], "positions": [[7.261656, 2.404228, 14.941692], [2.287667, 2.34322, 14.941692], [2.275986, 4.945088, 14.718425], [9.851844, 5.017777, 14.941692], [7.407034, -0.10159, 14.941692], [8.618643, 3.662441, 16.676034], [3.520868, 3.698556, 16.676034], [6.051698, 1.131611, 16.676034], [1.011396, 1.151319, 16.74681], [8.616992, 1.171027, 16.676034], [9.851674, 4.936952, 0.010568], [7.326209, -0.10142, 0.010568], [7.342481, 2.404058, 0.010568], [2.287837, 2.424045, 0.010568], [2.275986, 4.945088, 0.010568], [1.011396, 1.151319, 1.74448], [8.616992, 1.171027, 1.815255], [8.618643, 3.662441, 1.815255], [3.520868, 3.698556, 1.815255], [6.051698, 1.131611, 1.815255], [2.287667, 2.34322, 3.549598], [2.275986, 4.945088, 3.772865], [4.793484, 2.488598, 3.549598], [7.407034, -0.10159, 3.549598], [7.261656, 2.404228, 3.549598], [8.144241, 2.110033, 12.784675], [2.581862, 3.225805, 12.784675], [9.557648, 4.135192, 12.784675], [6.524449, 0.192605, 12.784675], [1.011396, 1.151319, 13.007942], [2.275986, 4.945088, 10.979556], [4.32593, 3.430202, 11.050332], [6.320052, 1.936674, 11.050332], [8.348638, 0.365964, 11.050332], [7.81358, 3.930795, 11.050332], [6.58921, 0.144246, 9.245645], [1.011396, 1.151319, 9.245645], [8.07948, 2.158392, 9.245645], [2.533503, 3.161043, 9.245645], [9.606008, 4.199954, 9.245645], [8.348638, 0.365964, 7.440958], [2.755221, 1.401616, 7.440958], [2.275986, 4.945088, 7.511734], [4.32593, 3.430202, 7.440958], [6.320052, 1.936674, 7.440958], [2.581862, 3.225805, 5.706615], [9.557648, 4.135192, 5.706615], [6.524449, 0.192605, 5.706615], [1.011396, 1.151319, 5.483348], [8.144241, 2.110033, 5.706615], [2.203297, -0.124952, 14.941692], [7.346026, 4.872399, 14.941692], [4.805165, -0.113271, 14.718425], [4.793484, 2.488598, 14.941692], [4.877854, 4.956769, 14.941692], [3.560284, 1.133261, 16.676034], [6.050047, -1.359803, 16.676034], [3.522518, 6.18997, 16.676034], [6.069755, 3.680498, 16.74681], [6.087813, 6.229386, 16.676034], [4.793315, 2.407773, 0.010568], [4.797029, 4.956939, 0.010568], [2.284122, -0.125121, 0.010568], [7.346196, 4.953224, 0.010568], [4.805165, -0.113271, 0.010568], [6.069755, 3.680498, 1.74448], [6.087813, 6.229386, 1.815255], [3.560284, 1.133261, 1.815255], [6.050047, -1.359803, 1.815255], [3.522518, 6.18997, 1.815255], [7.346026, 4.872399, 3.549598], [4.805165, -0.113271, 3.772865], [9.851844, 5.017777, 3.549598], [4.877854, 4.956769, 3.549598], [2.203297, -0.124952, 3.549598], [3.085882, -0.419147, 12.784675], [7.640221, 5.754985, 12.784675], [4.499289, 1.606012, 12.784675], [3.995269, 5.250964, 12.784675], [6.069755, 3.680498, 13.007942], [4.805165, -0.113271, 10.979556], [6.85511, -1.628157, 11.050332], [3.790872, 6.995033, 11.050332], [5.819459, 5.424323, 11.050332], [2.755221, 1.401616, 11.050332], [4.060031, 5.202605, 9.245645], [6.069755, 3.680498, 9.245645], [3.021121, -0.370788, 9.245645], [7.591862, 5.690223, 9.245645], [4.547649, 1.670774, 9.245645], [5.819459, 5.424323, 7.440958], [7.81358, 3.930795, 7.440958], [4.805165, -0.113271, 7.511734], [6.85511, -1.628157, 7.440958], [3.790872, 6.995033, 7.440958], [7.640221, 5.754985, 5.706615], [4.499289, 1.606012, 5.706615], [3.995269, 5.250964, 5.706615], [6.069755, 3.680498, 5.483348], [3.085882, -0.419147, 5.706615]]}, "relaxed_by_dft_angstrom": {"symbols": ["Cu", "Cu", "Cu", "Cu", "Cu", "Cu", "Cu", "Cu", "Cu", "Cu", "Cu", "Cu", "Cu", "Cu", "Cu", "Cu", "Cu", "Cu", "Cu", "Cu", "Cu", "Cu", "Cu", "Cu", "Cu", "Cu", "Cu", "Cu", "Cu", "Cu", "Cu", "Cu", "Cu", "Cu", "Cu", "Cu", "Cu", "Cu", "Cu", "Cu", "Cu", "Cu", "Cu", "Cu", "Cu", "Cu", "Cu", "Cu", "Cu", "Cu", "Cu", "Cu", "Cu", "Cu", "Cu", "Cu", "Cu", "Cu", "Cu", "Cu", "Cu", "Cu", "Cu", "Cu", "Cu", "Cu", "Cu", "Cu", "Cu", "Cu", "Cu", "Cu", "Cu", "Cu", "Cu", "Cu", "Cu", "Cu", "Cu", "Cu", "Cu", "Cu", "Cu", "Cu", "Cu", "Cu", "Cu", "Cu", "Cu", "Cu", "Cu", "Cu", "Cu", "Cu", "Cu", "Cu", "Cu", "Cu", "Cu", "Cu"], "cell": [[7.587539, -2.52918, 0.0], [2.52918, 7.587539, 0.0], [0.0, 0.0, 18.470154]], "positions": [[7.261656, 2.404228, 14.941692], [2.287667, 2.34322, 14.941692], [2.275986, 4.945088, 14.718425], [9.851844, 5.017777, 14.941692], [7.407034, -0.10159, 14.941692], [8.618643, 3.662441, 16.676035], [3.520868, 3.698556, 16.676035], [6.051698, 1.131611, 16.676035], [1.011396, 1.151319, 16.74681], [8.616992, 1.171027, 16.676035], [9.851674, 4.936952, 0.010568], [7.326209, -0.10142, 0.010568], [7.342481, 2.404058, 0.010568], [2.287836, 2.424045, 0.010568], [2.275986, 4.945088, 0.010568], [1.011396, 1.151319, 1.744479], [8.616992, 1.171027, 1.815255], [8.618643, 3.662441, 1.815255], [3.520868, 3.698556, 1.815255], [6.051698, 1.131611, 1.815255], [2.287667, 2.34322, 3.549598], [2.275986, 4.945088, 3.772865], [4.793484, 2.488598, 3.549598], [7.407034, -0.10159, 3.549598], [7.261656, 2.404228, 3.549598], [8.144241, 2.110032, 12.784675], [2.581862, 3.225805, 12.784675], [9.557649, 4.135192, 12.784675], [6.524449, 0.192605, 12.784675], [1.011396, 1.151319, 13.007942], [2.275986, 4.945088, 10.979556], [4.32593, 3.430202, 11.050332], [6.320052, 1.936674, 11.050332], [8.348638, 0.365964, 11.050332], [7.81358, 3.930795, 11.050332], [6.58921, 0.144246, 9.245645], [1.011396, 1.151319, 9.245645], [8.07948, 2.158392, 9.245645], [2.533503, 3.161043, 9.245645], [9.606008, 4.199954, 9.245645], [8.348638, 0.365964, 7.440958], [2.755221, 1.401616, 7.440958], [2.275986, 4.945088, 7.511733], [4.32593, 3.430202, 7.440958], [6.320052, 1.936674, 7.440958], [2.581862, 3.225805, 5.706615], [9.557649, 4.135192, 5.706615], [6.524449, 0.192605, 5.706615], [1.011396, 1.151319, 5.483348], [8.144241, 2.110032, 5.706615], [2.203297, -0.124952, 14.941692], [7.346026, 4.872399, 14.941692], [4.805165, -0.113271, 14.718425], [4.793484, 2.488598, 14.941692], [4.877854, 4.956769, 14.941692], [3.560283, 1.133261, 16.676035], [6.050047, -1.359803, 16.676035], [3.522518, 6.18997, 16.676035], [6.069755, 3.680498, 16.74681], [6.087813, 6.229386, 16.676035], [4.793315, 2.407773, 0.010568], [4.797029, 4.956939, 0.010568], [2.284122, -0.125122, 0.010568], [7.346196, 4.953224, 0.010568], [4.805165, -0.113271, 0.010568], [6.069755, 3.680498, 1.744479], [6.087813, 6.229386, 1.815255], [3.560283, 1.133261, 1.815255], [6.050047, -1.359803, 1.815255], [3.522518, 6.18997, 1.815255], [7.346026, 4.872399, 3.549598], [4.805165, -0.113271, 3.772865], [9.851844, 5.017777, 3.549598], [4.877854, 4.956769, 3.549598], [2.203297, -0.124952, 3.549598], [3.085882, -0.419147, 12.784675], [7.640221, 5.754985, 12.784675], [4.499289, 1.606012, 12.784675], [3.995269, 5.250964, 12.784675], [6.069755, 3.680498, 13.007942], [4.805165, -0.113271, 10.979556], [6.85511, -1.628158, 11.050332], [3.790872, 6.995033, 11.050332], [5.819459, 5.424323, 11.050332], [2.755221, 1.401616, 11.050332], [4.060031, 5.202605, 9.245645], [6.069755, 3.680498, 9.245645], [3.02112, -0.370788, 9.245645], [7.591862, 5.690223, 9.245645], [4.547648, 1.670774, 9.245645], [5.819459, 5.424323, 7.440958], [7.81358, 3.930795, 7.440958], [4.805165, -0.113271, 7.511733], [6.85511, -1.628158, 7.440958], [3.790872, 6.995033, 7.440958], [7.640221, 5.754985, 5.706615], [4.499289, 1.606012, 5.706615], [3.995269, 5.250964, 5.706615], [6.069755, 3.680498, 5.483348], [3.085882, -0.419147, 5.706615]]}}, {"cell": "Σ5(100) twist boundary with one Hf", "site": "in place of one Cu, 0.2 Å from site 4, 12 neighbours at 2.69–2.71 Å and the next at 3.44", "energy_from_the_grain_eV": -0.848, "k_mesh": [4, 4, 2], "energy_eV": -672218.9221650936, "stress_GPa": [[0.358, 0.0, 0.0], [0.0, 0.358, -0.0], [0.0, -0.0, -0.8214]], "total_site_moment_bohr_magnetons": 0.0, "start_made_by": "relaxation in the learned potential PET-OMat", "start_angstrom": {"symbols": ["Cu", "Cu", "Cu", "Cu", "Cu", "Cu", "Cu", "Cu", "Cu", "Cu", "Cu", "Cu", "Cu", "Cu", "Cu", "Cu", "Cu", "Cu", "Cu", "Cu", "Cu", "Cu", "Cu", "Cu", "Cu", "Cu", "Cu", "Cu", "Cu", "Cu", "Cu", "Cu", "Cu", "Cu", "Cu", "Cu", "Cu", "Cu", "Cu", "Cu", "Cu", "Cu", "Cu", "Cu", "Cu", "Cu", "Cu", "Cu", "Cu", "Cu", "Cu", "Cu", "Cu", "Cu", "Cu", "Cu", "Cu", "Cu", "Cu", "Cu", "Cu", "Cu", "Cu", "Cu", "Cu", "Cu", "Cu", "Cu", "Cu", "Cu", "Cu", "Cu", "Cu", "Cu", "Cu", "Cu", "Cu", "Cu", "Cu", "Cu", "Cu", "Cu", "Cu", "Cu", "Cu", "Cu", "Cu", "Cu", "Cu", "Cu", "Cu", "Cu", "Hf", "Cu", "Cu", "Cu", "Cu", "Cu", "Cu", "Cu"], "cell": [[7.587539, -2.52918, 0.0], [2.52918, 7.587539, 0.0], [0.0, 0.0, 18.470154]], "positions": [[7.255819, 2.412003, 14.975497], [2.284076, 2.340134, 14.975497], [2.276702, 4.948557, 14.750308], [9.856867, 5.0278, 14.975497], [7.405134, -0.092842, 14.970358], [8.62307, 3.667193, 16.695158], [3.517873, 3.700741, 16.695158], [6.049403, 1.133779, 16.701203], [1.012112, 1.154788, 16.765765], [8.616425, 1.178206, 16.695158], [9.858246, 4.939532, 0.018816], [7.330917, -0.097998, 0.022011], [7.344086, 2.413382, 0.018816], [2.282697, 2.428402, 0.018816], [2.276702, 4.948557, 0.026949], [1.012112, 1.154788, 1.766272], [8.608914, 1.174442, 1.817306], [8.619306, 3.674704, 1.817306], [3.521637, 3.69323, 1.817306], [6.06813, 1.154662, 1.80674], [2.254844, 2.380908, 3.523669], [2.276702, 4.948557, 3.771479], [4.772928, 2.484072, 3.616806], [7.399756, -0.076848, 3.616806], [7.296592, 2.441235, 3.523669], [8.146942, 2.101216, 12.835473], [2.594864, 3.231258, 12.835473], [9.54608, 4.136676, 12.835473], [6.521583, 0.19374, 12.817163], [1.012112, 1.154788, 13.048857], [2.276702, 4.948557, 11.035319], [4.322766, 3.442547, 11.111267], [6.324516, 1.942892, 11.09629], [8.358232, 0.373314, 11.111267], [7.818178, 3.925387, 11.111267], [6.601344, 0.160239, 9.294138], [1.012112, 1.154788, 9.318133], [8.097498, 2.188121, 9.289484], [2.507959, 3.181814, 9.289484], [9.632985, 4.186121, 9.289484], [8.205211, 0.423015, 7.404186], [2.626962, 1.46473, 7.515703], [2.276702, 4.948557, 7.542532], [4.273065, 3.289527, 7.404186], [6.380414, 2.069117, 7.515703], [2.444951, 3.247568, 5.725926], [9.695992, 4.120367, 5.725926], [6.047511, 1.15173, 5.287711], [1.012112, 1.154788, 5.507972], [8.163252, 2.251128, 5.725926], [2.206629, -0.126762, 14.970358], [7.352022, 4.878484, 14.970358], [4.805882, -0.109802, 14.746622], [4.788922, 2.48945, 14.970358], [4.885125, 4.955931, 14.975497], [3.562301, 1.133719, 16.701203], [6.049463, -1.353324, 16.701203], [3.524518, 6.189728, 16.695158], [6.070472, 3.683967, 16.765765], [6.09154, 6.234156, 16.701203], [4.794077, 2.415233, 0.022011], [4.796857, 4.954552, 0.018816], [2.280847, -0.121607, 0.022011], [7.346866, 4.952702, 0.022011], [4.805882, -0.109802, 0.038516], [6.070472, 3.683967, 1.766272], [6.072813, 6.213272, 1.80674], [3.541417, 1.152446, 1.80674], [6.070346, -1.372051, 1.80674], [3.532029, 6.193492, 1.817306], [7.368016, 4.883862, 3.616806], [4.805882, -0.109802, 3.550141], [9.886099, 4.987026, 3.523669], [4.844351, 4.926699, 3.523669], [2.212008, -0.142757, 3.616806], [3.09018, -0.413345, 12.817163], [7.638604, 5.762035, 12.817163], [4.502339, 1.605899, 12.817163], [3.994001, 5.266718, 12.835473], [6.070472, 3.683967, 13.048857], [4.805882, -0.109802, 11.010697], [6.858577, -1.628437, 11.09629], [3.782712, 6.99462, 11.111267], [5.816428, 5.425042, 11.09629], [2.753187, 1.408832, 11.09629], [4.043446, 5.179814, 9.289484], [6.070472, 3.683967, 9.318133], [3.01042, -0.379844, 9.294138], [7.605103, 5.682275, 9.294138], [4.535841, 1.685659, 9.294138], [5.760529, 5.298817, 7.515703], [7.867879, 4.078407, 7.404186], [4.805882, -0.109802, 7.301638], [6.984801, -1.684335, 7.515703], [3.935733, 6.94492, 7.404186], [8.596594, 6.236107, 5.287711], [3.544349, 1.131827, 5.287711], [3.977692, 5.116806, 5.725926], [6.070472, 3.683967, 5.507972], [3.564252, -1.371335, 5.287711]]}, "relaxed_by_dft_angstrom": {"symbols": ["Cu", "Cu", "Cu", "Cu", "Cu", "Cu", "Cu", "Cu", "Cu", "Cu", "Cu", "Cu", "Cu", "Cu", "Cu", "Cu", "Cu", "Cu", "Cu", "Cu", "Cu", "Cu", "Cu", "Cu", "Cu", "Cu", "Cu", "Cu", "Cu", "Cu", "Cu", "Cu", "Cu", "Cu", "Cu", "Cu", "Cu", "Cu", "Cu", "Cu", "Cu", "Cu", "Cu", "Cu", "Cu", "Cu", "Cu", "Cu", "Cu", "Cu", "Cu", "Cu", "Cu", "Cu", "Cu", "Cu", "Cu", "Cu", "Cu", "Cu", "Cu", "Cu", "Cu", "Cu", "Cu", "Cu", "Cu", "Cu", "Cu", "Cu", "Cu", "Cu", "Cu", "Cu", "Cu", "Cu", "Cu", "Cu", "Cu", "Cu", "Cu", "Cu", "Cu", "Cu", "Cu", "Cu", "Cu", "Cu", "Cu", "Cu", "Cu", "Cu", "Hf", "Cu", "Cu", "Cu", "Cu", "Cu", "Cu", "Cu"], "cell": [[7.587539, -2.52918, 0.0], [2.52918, 7.587539, 0.0], [0.0, 0.0, 18.470154]], "positions": [[7.258603, 2.4109, 14.974074], [2.285179, 2.342919, 14.974074], [2.276702, 4.948557, 14.749338], [9.855764, 5.025015, 14.974074], [7.404939, -0.095894, 14.974561], [8.620688, 3.66614, 16.69417], [3.520255, 3.701794, 16.69417], [6.04959, 1.135673, 16.702572], [1.012112, 1.154788, 16.768373], [8.617478, 1.175824, 16.69417], [9.857205, 4.938701, 0.015929], [7.331322, -0.095738, 0.023517], [7.344918, 2.412341, 0.015929], [2.283739, 2.429234, 0.015929], [2.276702, 4.948557, 0.025039], [1.012112, 1.154788, 1.762843], [8.609531, 1.175069, 1.813422], [8.619933, 3.674087, 1.813422], [3.52101, 3.693847, 1.813422], [6.068237, 1.155877, 1.805549], [2.255686, 2.386093, 3.521907], [2.276702, 4.948557, 3.770942], [4.779213, 2.479325, 3.603698], [7.395009, -0.083134, 3.603698], [7.301777, 2.440393, 3.521907], [8.147152, 2.101165, 12.836068], [2.594915, 3.231468, 12.836068], [9.546029, 4.136466, 12.836068], [6.522386, 0.19379, 12.823298], [1.012112, 1.154788, 13.04382], [2.276702, 4.948557, 11.031923], [4.320439, 3.444629, 11.11381], [6.321372, 1.938312, 11.100275], [8.360314, 0.375641, 11.11381], [7.820505, 3.923305, 11.11381], [6.606438, 0.162299, 9.300299], [1.012112, 1.154788, 9.327166], [8.093608, 2.191073, 9.289774], [2.505006, 3.177924, 9.289774], [9.635938, 4.19001, 9.289774], [8.197398, 0.432875, 7.410842], [2.607414, 1.467168, 7.512752], [2.276702, 4.948557, 7.548592], [4.263205, 3.281714, 7.410842], [6.382853, 2.088665, 7.512752], [2.433823, 3.248472, 5.729812], [9.70712, 4.119462, 5.729812], [6.058016, 1.152345, 5.279802], [1.012112, 1.154788, 5.498032], [8.164156, 2.262256, 5.729812], [2.206825, -0.123711, 14.974561], [7.34897, 4.878679, 14.974561], [4.805882, -0.109802, 14.750801], [4.791974, 2.489255, 14.974561], [4.88234, 4.957034, 14.974074], [3.560406, 1.133906, 16.702572], [6.051357, -1.35351, 16.702572], [3.523465, 6.19211, 16.69417], [6.070472, 3.683967, 16.768373], [6.091354, 6.232261, 16.702572], [4.791817, 2.415637, 0.023517], [4.796026, 4.955594, 0.015929], [2.280442, -0.123867, 0.023517], [7.349126, 4.952297, 0.023517], [4.805882, -0.109802, 0.038102], [6.070472, 3.683967, 1.762843], [6.072707, 6.212057, 1.805549], [3.540202, 1.152553, 1.805549], [6.071561, -1.372157, 1.805549], [3.531412, 6.192865, 1.813422], [7.36173, 4.88861, 3.603698], [4.805882, -0.109802, 3.551037], [9.885257, 4.981841, 3.521907], [4.839166, 4.927541, 3.521907], [2.216755, -0.136471, 3.603698], [3.089377, -0.413394, 12.823298], [7.638654, 5.761232, 12.823298], [4.50229, 1.606702, 12.823298], [3.993792, 5.266769, 12.836068], [6.070472, 3.683967, 13.04382], [4.805882, -0.109802, 11.015207], [6.853996, -1.625293, 11.100275], [3.78063, 6.992293, 11.11381], [5.819572, 5.429622, 11.100275], [2.757767, 1.405688, 11.100275], [4.047336, 5.176861, 9.289774], [6.070472, 3.683967, 9.327166], [3.005326, -0.381904, 9.300299], [7.607163, 5.677181, 9.300299], [4.533781, 1.690754, 9.300299], [5.758091, 5.279269, 7.512752], [7.877739, 4.08622, 7.410842], [4.805882, -0.109802, 7.301849], [7.00435, -1.686773, 7.512752], [3.943545, 6.93506, 7.410842], [8.597209, 6.225602, 5.279802], [3.543734, 1.142332, 5.279802], [3.976787, 5.105678, 5.729812], [6.070472, 3.683967, 5.498032], [3.553747, -1.37195, 5.279802]]}}, {"cell": "Σ5(100) twist boundary with one Hf", "site": "in place of one Cu, 0.0 Å from site 2, 12 neighbours at 2.69–2.73 Å and the next at 3.44", "energy_from_the_grain_eV": -0.77, "k_mesh": [4, 4, 2], "energy_eV": -672218.839037942, "stress_GPa": [[0.8304, 0.0, 0.0], [0.0, 0.8304, -0.0], [0.0, -0.0, -0.9219]], "total_site_moment_bohr_magnetons": 0.0, "start_made_by": "relaxation in the learned potential PET-OMat", "start_angstrom": {"symbols": ["Cu", "Cu", "Cu", "Cu", "Cu", "Cu", "Cu", "Cu", "Cu", "Cu", "Cu", "Cu", "Cu", "Cu", "Cu", "Cu", "Cu", "Cu", "Cu", "Cu", "Cu", "Hf", "Cu", "Cu", "Cu", "Cu", "Cu", "Cu", "Cu", "Cu", "Cu", "Cu", "Cu", "Cu", "Cu", "Cu", "Cu", "Cu", "Cu", "Cu", "Cu", "Cu", "Cu", "Cu", "Cu", "Cu", "Cu", "Cu", "Cu", "Cu", "Cu", "Cu", "Cu", "Cu", "Cu", "Cu", "Cu", "Cu", "Cu", "Cu", "Cu", "Cu", "Cu", "Cu", "Cu", "Cu", "Cu", "Cu", "Cu", "Cu", "Cu", "Cu", "Cu", "Cu", "Cu", "Cu", "Cu", "Cu", "Cu", "Cu", "Cu", "Cu", "Cu", "Cu", "Cu", "Cu", "Cu", "Cu", "Cu", "Cu", "Cu", "Cu", "Cu", "Cu", "Cu", "Cu", "Cu", "Cu", "Cu", "Cu"], "cell": [[7.587539, -2.52918, 0.0], [2.52918, 7.587539, 0.0], [0.0, 0.0, 18.470154]], "positions": [[7.262851, 2.406494, 14.936522], [2.289587, 2.347166, 14.936522], [2.276703, 4.948557, 14.720216], [9.851359, 5.020768, 14.936522], [7.413459, -0.099492, 14.931131], [8.620421, 3.667049, 16.66735], [3.520524, 3.700885, 16.66735], [6.052748, 1.129275, 16.651206], [1.012113, 1.154788, 16.728702], [8.61657, 1.175556, 16.66735], [9.8553, 4.95399, -0.017718], [7.312143, -0.103197, -0.022777], [7.329629, 2.410435, -0.017718], [2.285646, 2.413944, -0.017718], [2.276703, 4.948557, -0.003725], [1.012113, 1.154788, 1.725641], [8.589231, 1.159136, 1.757518], [8.604001, 3.694389, 1.757518], [3.536944, 3.673546, 1.757518], [6.029065, 1.14463, 1.803782], [2.266087, 2.243367, 3.56566], [2.276703, 4.948557, 3.783291], [4.704088, 2.505678, 3.565438], [7.421363, -0.008007, 3.565438], [7.159052, 2.429993, 3.56566], [8.147889, 2.113981, 12.78887], [2.582099, 3.232204, 12.78887], [9.558846, 4.135731, 12.78887], [6.523426, 0.202668, 12.787834], [1.012113, 1.154788, 13.010161], [2.276703, 4.948557, 10.987554], [4.323116, 3.434909, 11.062171], [6.320768, 1.947209, 11.067216], [8.350594, 0.372964, 11.062171], [7.817829, 3.933026, 11.062171], [6.588675, 0.155993, 9.280791], [1.012113, 1.154788, 9.270952], [8.084867, 2.162483, 9.257877], [2.533598, 3.169182, 9.257877], [9.607348, 4.198753, 9.257877], [8.343594, 0.362097, 7.473743], [2.76682, 1.385558, 7.491939], [2.276703, 4.948557, 7.504279], [4.333984, 3.427909, 7.473743], [6.301242, 1.929261, 7.491939], [2.572512, 3.16869, 5.761951], [9.568433, 4.199245, 5.761951], [6.519669, 0.180708, 5.730938], [1.012113, 1.154788, 5.522326], [8.084375, 2.123568, 5.761951], [2.198306, -0.120113, 14.931131], [7.345373, 4.87016, 14.931131], [4.805883, -0.109802, 14.709683], [4.795572, 2.497774, 14.931131], [4.878094, 4.961441, 14.936522], [3.566805, 1.137063, 16.651206], [6.04496, -1.356667, 16.651206], [3.524375, 6.192378, 16.66735], [6.070473, 3.683967, 16.728702], [6.088197, 6.238659, 16.651206], [4.799277, 2.396458, -0.022777], [4.811316, 4.9575, -0.017718], [2.299622, -0.116408, -0.022777], [7.341668, 4.971476, -0.022777], [4.805883, -0.109802, -0.009396], [6.070473, 3.683967, 1.725641], [6.11188, 6.223305, 1.803782], [3.55145, 1.11338, 1.803782], [6.060315, -1.332985, 1.803782], [3.551715, 6.208798, 1.757518], [7.436858, 4.862257, 3.565438], [4.805883, -0.109802, 3.775897], [9.874858, 5.124568, 3.56566], [4.981894, 4.937941, 3.56566], [2.190403, -0.211597, 3.565438], [3.088339, -0.422272, 12.787834], [7.647533, 5.760193, 12.787834], [4.493413, 1.607741, 12.787834], [3.993057, 5.253953, 12.78887], [6.070473, 3.683967, 13.010161], [4.805883, -0.109802, 10.995346], [6.862894, -1.624688, 11.067216], [3.790352, 6.99497, 11.062171], [5.820177, 5.420726, 11.067216], [2.748872, 1.405083, 11.067216], [4.056079, 5.205452, 9.257877], [6.070473, 3.683967, 9.270952], [3.023091, -0.375598, 9.280791], [7.600858, 5.694945, 9.280791], [4.540087, 1.67299, 9.280791], [5.839703, 5.438674, 7.491939], [7.806961, 3.940026, 7.473743], [4.805883, -0.109802, 7.543445], [6.844946, -1.605162, 7.491939], [3.797352, 7.005838, 7.473743], [7.625573, 5.76395, 5.730938], [4.515372, 1.603985, 5.730938], [4.056571, 5.244366, 5.761951], [6.070473, 3.683967, 5.522326], [3.092096, -0.400313, 5.730938]]}, "relaxed_by_dft_angstrom": {"symbols": ["Cu", "Cu", "Cu", "Cu", "Cu", "Cu", "Cu", "Cu", "Cu", "Cu", "Cu", "Cu", "Cu", "Cu", "Cu", "Cu", "Cu", "Cu", "Cu", "Cu", "Cu", "Hf", "Cu", "Cu", "Cu", "Cu", "Cu", "Cu", "Cu", "Cu", "Cu", "Cu", "Cu", "Cu", "Cu", "Cu", "Cu", "Cu", "Cu", "Cu", "Cu", "Cu", "Cu", "Cu", "Cu", "Cu", "Cu", "Cu", "Cu", "Cu", "Cu", "Cu", "Cu", "Cu", "Cu", "Cu", "Cu", "Cu", "Cu", "Cu", "Cu", "Cu", "Cu", "Cu", "Cu", "Cu", "Cu", "Cu", "Cu", "Cu", "Cu", "Cu", "Cu", "Cu", "Cu", "Cu", "Cu", "Cu", "Cu", "Cu", "Cu", "Cu", "Cu", "Cu", "Cu", "Cu", "Cu", "Cu", "Cu", "Cu", "Cu", "Cu", "Cu", "Cu", "Cu", "Cu", "Cu", "Cu", "Cu", "Cu"], "cell": [[7.587539, -2.52918, 0.0], [2.52918, 7.587539, 0.0], [0.0, 0.0, 18.470154]], "positions": [[7.263121, 2.40826, 14.937827], [2.28782, 2.347436, 14.937827], [2.276703, 4.948557, 14.722554], [9.853125, 5.020498, 14.937827], [7.412396, -0.098485, 14.928228], [8.619673, 3.667858, 16.665899], [3.521272, 3.700076, 16.665899], [6.052268, 1.130133, 16.647108], [1.012113, 1.154788, 16.730831], [8.615761, 1.174808, 16.665899], [9.852852, 4.952909, -0.019892], [7.30828, -0.102361, -0.027039], [7.33071, 2.407987, -0.019892], [2.288094, 2.415025, -0.019892], [2.276703, 4.948557, -0.007458], [1.012113, 1.154788, 1.71803], [8.585006, 1.155589, 1.749482], [8.600454, 3.698614, 1.749482], [3.540491, 3.669321, 1.749482], [6.023583, 1.148741, 1.805355], [2.257851, 2.225844, 3.566632], [2.276703, 4.948557, 3.781798], [4.686743, 2.50863, 3.569432], [7.424315, 0.009337, 3.569432], [7.141529, 2.43823, 3.566632], [8.146628, 2.110625, 12.790322], [2.585456, 3.230943, 12.790322], [9.555489, 4.136992, 12.790322], [6.524634, 0.196168, 12.785236], [1.012113, 1.154788, 13.00814], [2.276703, 4.948557, 10.988405], [4.322845, 3.437797, 11.061378], [6.319876, 1.945346, 11.068115], [8.353482, 0.373235, 11.061378], [7.8181, 3.930137, 11.061378], [6.591078, 0.158489, 9.282419], [1.012113, 1.154788, 9.271113], [8.084851, 2.160814, 9.259063], [2.535267, 3.169166, 9.259063], [9.605679, 4.198768, 9.259063], [8.345581, 0.362892, 7.476044], [2.76908, 1.382998, 7.49594], [2.276703, 4.948557, 7.502504], [4.333188, 3.429896, 7.476044], [6.298683, 1.927, 7.49594], [2.577645, 3.161225, 5.765734], [9.5633, 4.20671, 5.765734], [6.519843, 0.17432, 5.734068], [1.012113, 1.154788, 5.532196], [8.07691, 2.118435, 5.765734], [2.19937, -0.121119, 14.928228], [7.34638, 4.871224, 14.928228], [4.805883, -0.109802, 14.711051], [4.794566, 2.496711, 14.928228], [4.877824, 4.959674, 14.937827], [3.565948, 1.136583, 16.647108], [6.045818, -1.356187, 16.647108], [3.525184, 6.193126, 16.665899], [6.070473, 3.683967, 16.730831], [6.088677, 6.237802, 16.647108], [4.798442, 2.392595, -0.027039], [4.810235, 4.959948, -0.019892], [2.303485, -0.117243, -0.027039], [7.342504, 4.975339, -0.027039], [4.805883, -0.109802, -0.012117], [6.070473, 3.683967, 1.71803], [6.117362, 6.219194, 1.805355], [3.54734, 1.107898, 1.805355], [6.064426, -1.327503, 1.805355], [3.55594, 6.212345, 1.749482], [7.454202, 4.859304, 3.569432], [4.805883, -0.109802, 3.778439], [9.883095, 5.14209, 3.566632], [4.999416, 4.929705, 3.566632], [2.18745, -0.228942, 3.569432], [3.087131, -0.415773, 12.785236], [7.641033, 5.758985, 12.785236], [4.499912, 1.608949, 12.785236], [3.994318, 5.25731, 12.790322], [6.070473, 3.683967, 13.00814], [4.805883, -0.109802, 10.988697], [6.861031, -1.623795, 11.068115], [3.787463, 6.994699, 11.061378], [5.82107, 5.422589, 11.068115], [2.750735, 1.404191, 11.068115], [4.056094, 5.207121, 9.259063], [6.070473, 3.683967, 9.271113], [3.020687, -0.378094, 9.282419], [7.603354, 5.692541, 9.282419], [4.537591, 1.675393, 9.282419], [5.842263, 5.440934, 7.49594], [7.807757, 3.938038, 7.476044], [4.805883, -0.109802, 7.54803], [6.842685, -1.602602, 7.49594], [3.795364, 7.005042, 7.476044], [7.619184, 5.763777, 5.734068], [4.521761, 1.604158, 5.734068], [4.064036, 5.249499, 5.765734], [6.070473, 3.683967, 5.532196], [3.091922, -0.393924, 5.734068]]}}, {"cell": "Σ5(100) twist boundary with one Hf", "site": "in place of one Cu, 0.1 Å from site 3, with like sites only 2.49 Å apart, 12 neighbours at 2.59–2.70 Å and the next at 3.44", "energy_from_the_grain_eV": -0.23, "k_mesh": [4, 4, 2], "energy_eV": -672218.2909444553, "stress_GPa": [[0.6076, -0.0243, 0.3274], [-0.0243, 0.6201, -0.0467], [0.3274, -0.0467, -1.0702]], "total_site_moment_bohr_magnetons": 0.0, "start_made_by": "relaxation in the learned potential PET-OMat", "start_angstrom": {"symbols": ["Cu", "Cu", "Cu", "Cu", "Cu", "Cu", "Cu", "Cu", "Cu", "Cu", "Cu", "Cu", "Cu", "Cu", "Cu", "Cu", "Cu", "Cu", "Cu", "Cu", "Cu", "Cu", "Cu", "Cu", "Cu", "Cu", "Cu", "Cu", "Cu", "Cu", "Cu", "Cu", "Cu", "Cu", "Cu", "Cu", "Cu", "Cu", "Cu", "Cu", "Cu", "Cu", "Cu", "Cu", "Cu", "Cu", "Cu", "Cu", "Cu", "Cu", "Cu", "Cu", "Cu", "Cu", "Cu", "Hf", "Cu", "Cu", "Cu", "Cu", "Cu", "Cu", "Cu", "Cu", "Cu", "Cu", "Cu", "Cu", "Cu", "Cu", "Cu", "Cu", "Cu", "Cu", "Cu", "Cu", "Cu", "Cu", "Cu", "Cu", "Cu", "Cu", "Cu", "Cu", "Cu", "Cu", "Cu", "Cu", "Cu", "Cu", "Cu", "Cu", "Cu", "Cu", "Cu", "Cu", "Cu", "Cu", "Cu", "Cu"], "cell": [[7.587539, -2.52918, 0.0], [2.52918, 7.587539, 0.0], [0.0, 0.0, 18.470154]], "positions": [[7.210012, 2.408572, 14.904244], [2.106818, 2.451023, 14.873427], [2.248488, 5.012362, 14.716751], [9.662402, 5.074558, 14.898148], [7.298647, -0.080918, 14.949958], [8.522485, 3.686837, 16.673564], [3.45357, 3.785243, 16.680755], [6.065231, 1.144063, 16.695756], [0.836387, 1.187561, 16.740718], [8.579935, 1.203365, 16.690069], [9.740677, 4.960973, 0.037465], [7.245408, -0.086549, 0.057184], [7.280903, 2.41798, 0.044205], [2.182071, 2.46105, 0.060327], [2.196532, 4.984624, 0.036136], [0.923871, 1.15459, 1.780044], [8.53288, 1.206235, 1.862211], [8.538767, 3.675666, 1.860957], [3.440212, 3.715018, 1.84076], [5.979857, 1.14407, 1.857792], [2.197352, 2.364191, 3.554428], [2.238671, 4.955535, 3.801761], [4.695156, 2.505289, 3.586241], [7.338165, -0.105102, 3.556079], [7.181274, 2.401439, 3.614303], [8.234268, 2.090451, 12.790669], [2.718018, 3.218545, 12.765468], [9.693404, 4.112824, 12.752398], [6.614274, 0.17955, 12.734], [1.042573, 1.178982, 12.953469], [2.365772, 4.927461, 10.965598], [4.425136, 3.421283, 11.018795], [6.418714, 1.929561, 11.026927], [8.448338, 0.364079, 11.037297], [7.915667, 3.913716, 11.044017], [6.677732, 0.135165, 9.242731], [1.10249, 1.146226, 9.2412], [8.169299, 2.148169, 9.239529], [2.623491, 3.147633, 9.240244], [9.6953, 4.185708, 9.239855], [8.438833, 0.358672, 7.441479], [2.837856, 1.393695, 7.43606], [2.356847, 4.924881, 7.518625], [4.40681, 3.42098, 7.455404], [6.405213, 1.931792, 7.456701], [2.684511, 3.210917, 5.691639], [9.657005, 4.119814, 5.748148], [6.59972, 0.190531, 5.738447], [1.052153, 1.158558, 5.504367], [8.214302, 2.102691, 5.715579], [2.009901, -0.154718, 14.823556], [7.201538, 4.880942, 14.945282], [4.810351, -0.133318, 14.654459], [4.712642, 2.595696, 14.828335], [4.78189, 4.992897, 14.952168], [3.469904, 1.130997, 16.606821], [5.890093, -1.336985, 16.692871], [3.418609, 6.276749, 16.686925], [5.975912, 3.623546, 16.748881], [5.952604, 6.14054, 16.71833], [4.736708, 2.432161, 0.074466], [4.706206, 4.955673, 0.056646], [2.16108, -0.135221, 0.068972], [7.250145, 4.937267, 0.04117], [4.742022, -0.13016, 0.073565], [6.009234, 3.686386, 1.799983], [6.00402, 6.235992, 1.846345], [3.478245, 1.142119, 1.838662], [5.975959, -1.366936, 1.859484], [3.425535, 6.199707, 1.87033], [7.259458, 4.893432, 3.575615], [4.770678, -0.097194, 3.786346], [9.768753, 5.031466, 3.603981], [4.806613, 4.956622, 3.557628], [2.138492, -0.121891, 3.590808], [3.171786, -0.427008, 12.780218], [7.768914, 5.712207, 12.798513], [4.61731, 1.581917, 12.734478], [4.099524, 5.237526, 12.739672], [6.147988, 3.690382, 12.952527], [4.891794, -0.140737, 10.969122], [6.942469, -1.643903, 11.024394], [3.890464, 6.989384, 11.030166], [5.926325, 5.4207, 11.039714], [2.846121, 1.391386, 11.040221], [4.151749, 5.196148, 9.242063], [6.16429, 3.676071, 9.240205], [3.11167, -0.378732, 9.24013], [7.681839, 5.675112, 9.238425], [4.634325, 1.654962, 9.242111], [5.908307, 5.420248, 7.440458], [7.895095, 3.922295, 7.43854], [4.884809, -0.130183, 7.516387], [6.938041, -1.635268, 7.455162], [3.879675, 6.991919, 7.455196], [7.74382, 5.747221, 5.701027], [4.600023, 1.590451, 5.737816], [4.066227, 5.246906, 5.740863], [6.104484, 3.691094, 5.512199], [3.154704, -0.425885, 5.704748]]}, "relaxed_by_dft_angstrom": {"symbols": ["Cu", "Cu", "Cu", "Cu", "Cu", "Cu", "Cu", "Cu", "Cu", "Cu", "Cu", "Cu", "Cu", "Cu", "Cu", "Cu", "Cu", "Cu", "Cu", "Cu", "Cu", "Cu", "Cu", "Cu", "Cu", "Cu", "Cu", "Cu", "Cu", "Cu", "Cu", "Cu", "Cu", "Cu", "Cu", "Cu", "Cu", "Cu", "Cu", "Cu", "Cu", "Cu", "Cu", "Cu", "Cu", "Cu", "Cu", "Cu", "Cu", "Cu", "Cu", "Cu", "Cu", "Cu", "Cu", "Hf", "Cu", "Cu", "Cu", "Cu", "Cu", "Cu", "Cu", "Cu", "Cu", "Cu", "Cu", "Cu", "Cu", "Cu", "Cu", "Cu", "Cu", "Cu", "Cu", "Cu", "Cu", "Cu", "Cu", "Cu", "Cu", "Cu", "Cu", "Cu", "Cu", "Cu", "Cu", "Cu", "Cu", "Cu", "Cu", "Cu", "Cu", "Cu", "Cu", "Cu", "Cu", "Cu", "Cu", "Cu"], "cell": [[7.587539, -2.52918, 0.0], [2.52918, 7.587539, 0.0], [0.0, 0.0, 18.470154]], "positions": [[7.21379, 2.409812, 14.903105], [2.101043, 2.459598, 14.874251], [2.243915, 5.017597, 14.721976], [9.659002, 5.077447, 14.899771], [7.299709, -0.079866, 14.945806], [8.519708, 3.688242, 16.675541], [3.457624, 3.793626, 16.680252], [6.078924, 1.143161, 16.697968], [0.824847, 1.189214, 16.746851], [8.585467, 1.201841, 16.69363], [9.738712, 4.960773, 0.038143], [7.246263, -0.083148, 0.061957], [7.283597, 2.417816, 0.046117], [2.182686, 2.467204, 0.067476], [2.19801, 4.986096, 0.037243], [0.925405, 1.155261, 1.7785], [8.53414, 1.207392, 1.866122], [8.537314, 3.677073, 1.860981], [3.443371, 3.714961, 1.843173], [5.98234, 1.147175, 1.861183], [2.20118, 2.363961, 3.556534], [2.234611, 4.952759, 3.802845], [4.698521, 2.505108, 3.590317], [7.340381, -0.103544, 3.558051], [7.185042, 2.405451, 3.614966], [8.236524, 2.090919, 12.786602], [2.726746, 3.217434, 12.769431], [9.69054, 4.118233, 12.75249], [6.613652, 0.178107, 12.731107], [1.048983, 1.181979, 12.954057], [2.364994, 4.926316, 10.960983], [4.424477, 3.425419, 11.0135], [6.416567, 1.928041, 11.021952], [8.449402, 0.364298, 11.036794], [7.916619, 3.911662, 11.038469], [6.678922, 0.135466, 9.239098], [1.101881, 1.147423, 9.239595], [8.166826, 2.144972, 9.239442], [2.622967, 3.14635, 9.238409], [9.693668, 4.186738, 9.240911], [8.438851, 0.357717, 7.438808], [2.836617, 1.392259, 7.43524], [2.353554, 4.925675, 7.521956], [4.404878, 3.421466, 7.456189], [6.402013, 1.931419, 7.458673], [2.680969, 3.210504, 5.69352], [9.654708, 4.119536, 5.746012], [6.598522, 0.189912, 5.73859], [1.051666, 1.156049, 5.500572], [8.209607, 2.102323, 5.718391], [1.998951, -0.162574, 14.814656], [7.200739, 4.879469, 14.942252], [4.816222, -0.140332, 14.640563], [4.718886, 2.593984, 14.819774], [4.781336, 4.988206, 14.942683], [3.471077, 1.123136, 16.611992], [5.880772, -1.331409, 16.693065], [3.421942, 6.281963, 16.688161], [5.97361, 3.615711, 16.75071], [5.948944, 6.121209, 16.721212], [4.742958, 2.433216, 0.082399], [4.705502, 4.954834, 0.061365], [2.15789, -0.14292, 0.079459], [7.251376, 4.93707, 0.042345], [4.747219, -0.136224, 0.083845], [6.011698, 3.689057, 1.803618], [6.007793, 6.231903, 1.84785], [3.479499, 1.14318, 1.840246], [5.982519, -1.367981, 1.863209], [3.423577, 6.197045, 1.876063], [7.265182, 4.896109, 3.579535], [4.770506, -0.098162, 3.786151], [9.775662, 5.029743, 3.603648], [4.808419, 4.958388, 3.562262], [2.145528, -0.11954, 3.586862], [3.167041, -0.419501, 12.774253], [7.762038, 5.711866, 12.791275], [4.619617, 1.581049, 12.727408], [4.093697, 5.246679, 12.73516], [6.145666, 3.687175, 12.944125], [4.892619, -0.141818, 10.961318], [6.94263, -1.640791, 11.022832], [3.886389, 6.991485, 11.024115], [5.924022, 5.423906, 11.03597], [2.847226, 1.392548, 11.037106], [4.151421, 5.198496, 9.237745], [6.164473, 3.677149, 9.238701], [3.1093, -0.378732, 9.239016], [7.683057, 5.672174, 9.237159], [4.631507, 1.656151, 9.24071], [5.90856, 5.421444, 7.44204], [7.897031, 3.919527, 7.440192], [4.88313, -0.130863, 7.51908], [6.937651, -1.63599, 7.455649], [3.876961, 6.992189, 7.454006], [7.741326, 5.746615, 5.706527], [4.597863, 1.58938, 5.739566], [4.063377, 5.244956, 5.743678], [6.106738, 3.690836, 5.518137], [3.150938, -0.4267, 5.704673]]}}], "run_times": ["r²SCAN equation of state in the DFT code (1 atoms): 16 s on 16 vCPUs (Intel Xeon).", "vibrations with the learned potential PET-OMat (108 atoms): 66 s on 16 vCPUs (Intel Xeon).", "search for sites, and vibrations, with the learned potential PET-OMat, 4 runs (88 to 108 atoms): 86 to 195 s each on 16 vCPUs (Intel Xeon).", "r²SCAN relaxation, 13 runs (88 to 108 atoms): 35 to 1,236 s each on 16 vCPUs (AMD EPYC, Intel Xeon).", "search for the boundary's structure with the learned potential PET-OMat, 3 runs (88 to 100 atoms): 44 to 54 s each on 16 vCPUs (Intel Xeon)."]}